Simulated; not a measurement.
{"series": "On fluorides and fluorinated surfaces, a metal atom takes 1 acac in exchange for the surface's halide", "what_changes": "the surface", "about": "These values are gathered from the members' own records, and the series may have further members that aren't given here. A pair of members is compared in the methods that have both. The methods disagree on it if two put it in opposite orders, each by more than any stated margin, and it's otherwise too close to tell if one is within that margin. Signs are counted likewise. A percentage is null where the mean size is within the margin. Agreement between methods doesn't show that they're right.", "quantities": [{"quantity": "the energy to take up the last ligand from its acid, in eV", "methods_and_checks": ["A model of a step in thermal atomic layer etching. Materials and reagents are varied systematically, so this pair needn't be a known or workable etch. Each value is the energy of its equation's right side less the left, so a large positive one is a very unfavourable step. What isn't in square brackets is a gas. Each gas is the one written molecule, though some would condense or form dimers, as those of Al and Ga do strongly. Plane-wave PAW DFT, with no zero-point terms. Learned potentials proposed the structures, r²SCAN+rVV10 converged them, and any other method is a single point on those. RPBE has no dispersion term, so can put a state that dispersion binds, as it does a large adsorbed molecule, far too high. This sort missed our check against the temperatures at which chlorosilanes and TiCl₄ begin to etch fluoride powders, which tests only an order. Over 17 cases, the energy of an atom's whole removal from one flat face in r²SCAN+rVV10 put 28 of 38 like pairs (74%) in the measured order, where the mark was 75% and chance gives 50%. Those cases rest on seven slabs, and no other ligand or sort of surface was tested. With two or more ligands on the atom, one search alone can miss a far lower form. "], "members": [{"member": "AlN(0001), with three F for every four top Al atoms", "note": "[surface] + Hacac → [Al with 1 acac] + HF. With 1 acac, 7 of the surface's own F have gone to new sites, and that state's energy includes this, on which the methods can differ much. acac is acetylacetonate. Its own record lists a doubt.", "r²SCAN+rVV10": -2.2, "HSE06-D3(BJ)": -2.39, "rev-vdW-DF2": -1.87, "RPBE": -1.07, "ωB97M-V": -2.2}, {"member": "BaF₂(111)", "note": "[surface] + Hacac → [Ba with 1 acac] + HF. acac is acetylacetonate.", "r²SCAN+rVV10": 0.26, "rev-vdW-DF2": 0.39, "ωB97M-V": 0.16}, {"member": "CaF₂(111)", "note": "[surface] + Hacac → [Ca with 1 acac] + HF. acac is acetylacetonate.", "r²SCAN+rVV10": 0.5, "HSE06-D3(BJ)": 0.33, "rev-vdW-DF2": 0.57, "RPBE": 1.05, "ωB97M-V": 0.43}, {"member": "CdF₂(111)", "note": "[surface] + Hacac → [Cd with 1 acac] + HF. acac is acetylacetonate.", "r²SCAN+rVV10": -0.04, "HSE06-D3(BJ)": -0.09, "rev-vdW-DF2": 0.18, "ωB97M-V": -0.07}, {"member": "CoF₂(110)", "note": "[surface] + Hacac → [Co with 1 acac] + HF. acac is acetylacetonate. HSE06-D3(BJ), RPBE and rev-vdW-DF2 are less sure here.", "r²SCAN+rVV10": -0.66, "HSE06-D3(BJ)": -0.56, "rev-vdW-DF2": -0.63, "RPBE": 0.22}, {"member": "CrF₃(01-12) at its fivefold site", "note": "[surface] + Hacac → [Cr with 1 acac] + HF. acac is acetylacetonate. HSE06-D3(BJ) and rev-vdW-DF2 are less sure here. Its own record lists a doubt.", "r²SCAN+rVV10": -1.57, "HSE06-D3(BJ)": -1.16, "rev-vdW-DF2": -1.36, "RPBE": -0.05, "ωB97M-V": -1.57}, {"member": "FeF₃(01-12) at its fivefold site", "note": "[surface] + Hacac → [Fe with 1 acac] + HF. acac is acetylacetonate. HSE06-D3(BJ) is less sure here.", "r²SCAN+rVV10": -1.06, "HSE06-D3(BJ)": -0.74, "rev-vdW-DF2": -0.85, "RPBE": 0.14}, {"member": "GaF₃(01-12) at its fivefold site", "note": "[surface] + Hacac → [Ga with 1 acac] + HF. acac is acetylacetonate.", "r²SCAN+rVV10": -1.24, "HSE06-D3(BJ)": -1.16, "rev-vdW-DF2": -1.01, "RPBE": -0.17}, {"member": "GaF₃(01-12) at its sixfold site", "note": "[surface] + Hacac → [Ga with 1 acac] + HF. acac is acetylacetonate.", "r²SCAN+rVV10": -1.24, "HSE06-D3(BJ)": -1.16, "rev-vdW-DF2": -1.01, "RPBE": -0.17}, {"member": "GaF₃(01-12) with one added GaF₃ unit", "note": "[surface] + Hacac → [Ga with 1 acac] + HF. acac is acetylacetonate.", "r²SCAN+rVV10": -0.9, "HSE06-D3(BJ)": -0.75, "ωB97M-V": -0.98}, {"member": "GaN(0001), with three F for every four top Ga atoms", "note": "[surface] + Hacac → [Ga with 1 acac] + HF. With 1 acac, 4 of the surface's own F have gone to new sites, and that state's energy includes this, on which the methods can differ much. acac is acetylacetonate. Its own record lists a doubt.", "r²SCAN+rVV10": -1.64, "HSE06-D3(BJ)": -1.86, "rev-vdW-DF2": -1.4, "RPBE": -0.56, "ωB97M-V": -1.75}, {"member": "HfF₄(-111)", "note": "[surface] + Hacac → [Hf with 1 acac] + HF. acac is acetylacetonate. This slab ends otherwise than ZrF₄'s of the same face, with two terminal F on the site for one, so their difference isn't the element's.", "rev-vdW-DF2": -0.67, "RPBE": 0.13}, {"member": "HfF₄(100)", "note": "[surface] + Hacac → [Hf with 1 acac] + HF. acac is acetylacetonate.", "HSE06-D3(BJ)": -1.23, "rev-vdW-DF2": -1.0, "RPBE": -0.09, "ωB97M-V": -1.35}, {"member": "HfF₄(100) with one added HfF₄ unit", "note": "[surface] + Hacac → [Hf with 1 acac] + HF. It starts from a rebuilt surface, 0.09 eV below the prepared one in r²SCAN+rVV10, in which the Hf atom has 6 F as neighbours. HSE06-D3(BJ), rev-vdW-DF2 and above all RPBE put the prepared surface below the rebuilt one, which shifts their values wherever only one side is rebuilt. acac is acetylacetonate.", "r²SCAN+rVV10": -1.0, "HSE06-D3(BJ)": -1.35, "ωB97M-V": -1.06}, {"member": "InF₃(01-12)", "note": "[surface] + Hacac → [In with 1 acac] + HF. acac is acetylacetonate.", "r²SCAN+rVV10": -0.41, "HSE06-D3(BJ)": -0.41, "rev-vdW-DF2": -0.32, "RPBE": 0.37, "ωB97M-V": -0.48}, {"member": "LaF₃(0001)", "note": "[surface] + Hacac → [La with 1 acac] + HF. acac is acetylacetonate.", "r²SCAN+rVV10": -0.02, "HSE06-D3(BJ)": -0.16, "rev-vdW-DF2": 0.06, "ωB97M-V": -0.13}, {"member": "LiF(100)", "note": "[surface] + Hacac → [Li with 1 acac] + HF. acac is acetylacetonate.", "HSE06-D3(BJ)": 0.81, "rev-vdW-DF2": 1.05, "RPBE": 1.38, "ωB97M-V": 0.94}, {"member": "MgF₂(110)", "note": "[surface] + Hacac → [Mg with 1 acac] + HF. acac is acetylacetonate.", "r²SCAN+rVV10": -0.35, "HSE06-D3(BJ)": -0.45, "rev-vdW-DF2": -0.22, "RPBE": 0.4, "ωB97M-V": -0.45}, {"member": "NiF₂(110)", "note": "[surface] + Hacac → [Ni with 1 acac] + HF. acac is acetylacetonate.", "r²SCAN+rVV10": -0.71, "HSE06-D3(BJ)": -0.63, "RPBE": 0.2, "ωB97M-V": -0.74}, {"member": "ScF₃(100) at its fivefold site", "note": "[surface] + Hacac → [Sc with 1 acac] + HF. acac is acetylacetonate. Its own record lists a doubt.", "r²SCAN+rVV10": -0.88, "HSE06-D3(BJ)": -0.93, "RPBE": -0.15, "ωB97M-V": -0.99}, {"member": "ScF₃(100) at its sixfold site", "note": "[surface] + Hacac → [Sc with 1 acac] + HF. acac is acetylacetonate. Its own record lists a doubt.", "r²SCAN+rVV10": -0.88, "HSE06-D3(BJ)": -0.93, "RPBE": -0.15, "ωB97M-V": -0.99}, {"member": "SnF₄(001)", "note": "[surface] + Hacac → [Sn with 1 acac] + HF. acac is acetylacetonate.", "r²SCAN+rVV10": -0.6, "HSE06-D3(BJ)": -0.53, "rev-vdW-DF2": -0.54, "RPBE": 0.18}, {"member": "SrF₂(111)", "note": "[surface] + Hacac → [Sr with 1 acac] + HF. acac is acetylacetonate.", "r²SCAN+rVV10": 0.4, "HSE06-D3(BJ)": 0.33, "rev-vdW-DF2": 0.54, "RPBE": 1.19, "ωB97M-V": 0.33}, {"member": "YF₃(010)", "note": "[surface] + Hacac → [Y with 1 acac] + HF. acac is acetylacetonate.", "r²SCAN+rVV10": -0.08, "HSE06-D3(BJ)": -0.16, "rev-vdW-DF2": 0.02, "RPBE": 0.75}, {"member": "YF₃(010) with one added YF₃ unit", "note": "[surface] + Hacac → [Y with 1 acac] + HF. acac is acetylacetonate.", "HSE06-D3(BJ)": -0.48, "rev-vdW-DF2": -0.33, "RPBE": 0.03, "ωB97M-V": -0.55}, {"member": "ZnF₂(101)", "note": "[surface] + Hacac → [Zn with 1 acac] + HF. acac is acetylacetonate.", "r²SCAN+rVV10": -0.51, "HSE06-D3(BJ)": -0.48, "rev-vdW-DF2": -0.38, "ωB97M-V": -0.51}, {"member": "ZnF₂(110)", "note": "[surface] + Hacac → [Zn with 1 acac] + HF. acac is acetylacetonate.", "r²SCAN+rVV10": -0.44, "HSE06-D3(BJ)": -0.43, "rev-vdW-DF2": -0.25, "RPBE": 0.48, "ωB97M-V": -0.49}, {"member": "ZnF₂(110) with one added ZnF₂ unit", "note": "[surface] + Hacac → [Zn with 1 acac] + HF. acac is acetylacetonate.", "r²SCAN+rVV10": -0.94, "HSE06-D3(BJ)": -0.96, "rev-vdW-DF2": -0.84, "RPBE": -0.33, "ωB97M-V": -0.98}, {"member": "amorphous AlF₃", "note": "[surface] + Hacac → [Al with 1 acac] + HF. acac is acetylacetonate. Its own record lists a doubt.", "HSE06-D3(BJ)": -0.45, "rev-vdW-DF2": -0.38, "RPBE": 0.07, "ωB97M-V": -0.57}, {"member": "amorphous AlOF", "note": "[surface] + Hacac → [Al with 1 acac] + HF. It starts from a rebuilt surface, 0.21 eV below the prepared one in r²SCAN+rVV10, in which the Al atom has 4 F and 2 O as neighbours. An O and an F have also traded sites about 5 Å from that atom, which gives 0.05 eV of that gain. With 1 acac, 1 of the surface's own O has changed site. That state's energy includes this, on which the methods can differ much. acac is acetylacetonate. Its own record lists a doubt.", "HSE06-D3(BJ)": -1.03, "rev-vdW-DF2": -0.8, "RPBE": -0.08, "ωB97M-V": -1.0}, {"member": "amorphous Al₂O₃ with 7.2 F per nm²", "note": "[surface] + Hacac → [Al with 1 acac] + HF. With 1 acac, the Al atom has moved 2.8 Å from its site. acac is acetylacetonate. The whole face can rebuild to a lower form. Its own record lists a doubt.", "r²SCAN+rVV10": -0.96, "HSE06-D3(BJ)": -0.98, "rev-vdW-DF2": -0.97, "ωB97M-V": -1.16}, {"member": "amorphous GaF₃", "note": "[surface] + Hacac → [Ga with 1 acac] + HF. acac is acetylacetonate. Its own record lists a doubt.", "r²SCAN+rVV10": -0.98, "rev-vdW-DF2": -0.84}, {"member": "amorphous HfF₄", "note": "[surface] + Hacac → [Hf with 1 acac] + HF. acac is acetylacetonate. Its own record lists a doubt.", "r²SCAN+rVV10": -0.92, "HSE06-D3(BJ)": -0.99, "rev-vdW-DF2": -0.79, "ωB97M-V": -1.0}, {"member": "amorphous HfOF₂", "note": "[surface] + Hacac → [Hf with 1 acac] + HF. It starts from a rebuilt surface, 0.24 eV below the prepared one in r²SCAN+rVV10, in which the Hf atom has moved 2.1 Å and has 6 F and 1 O as neighbours. With 1 acac, 1 of the surface's own F has gone to a new site, and that state's energy includes this, on which the methods can differ much. acac is acetylacetonate. Its own record lists a doubt.", "r²SCAN+rVV10": -0.96, "HSE06-D3(BJ)": -1.01, "rev-vdW-DF2": -0.79, "ωB97M-V": -1.1}, {"member": "amorphous HfO₂ with 6.7 F per nm²", "note": "[surface] + Hacac → [Hf with 1 acac] + HF. It starts from a rebuilt surface, 0.21 eV below the prepared one in r²SCAN+rVV10, in which the Hf atom has 5 F and 1 O as neighbours. An O and an F beside that atom have traded sites. With 1 acac, 1 of the surface's own F has gone to a new site, and that state's energy includes this, on which the methods can differ much. acac is acetylacetonate. The whole face can rebuild to a lower form. Its own record lists a doubt.", "r²SCAN+rVV10": -0.43, "HSE06-D3(BJ)": -0.4, "rev-vdW-DF2": -0.13, "ωB97M-V": -0.55}, {"member": "amorphous SiO₂ with 4.1 F per nm²", "note": "[surface] + Hacac → [Si with 1 acac] + HF. acac is acetylacetonate. By a learned potential, the surface with 1 acac on its Si atom and 1 F fewer is metastable by about 0.3 eV. The whole face can rebuild to a lower form. Its own record lists a doubt.", "HSE06-D3(BJ)": 0.42, "rev-vdW-DF2": 0.55, "RPBE": 1.43, "ωB97M-V": 0.33}, {"member": "amorphous ZrF₄", "note": "[surface] + Hacac → [Zr with 1 acac] + HF. acac is acetylacetonate. Its own record lists a doubt.", "r²SCAN+rVV10": -0.72, "HSE06-D3(BJ)": -0.71, "rev-vdW-DF2": -0.51, "RPBE": 0.31, "ωB97M-V": -0.81}, {"member": "fluorinated anatase TiO₂(101), with 10.3 F per nm²", "note": "[surface] + Hacac → [Ti with 1 acac] + HF. acac is acetylacetonate.", "r²SCAN+rVV10": -0.22, "HSE06-D3(BJ)": -0.22, "rev-vdW-DF2": -0.1, "RPBE": 0.82, "ωB97M-V": -0.22}, {"member": "fluorinated bixbyite In₂O₃(111), with 3.4 F per nm²", "note": "[surface] + Hacac → [In with 1 acac] + HF. With 1 acac, 1 of the surface's own F has gone to a new site, and that state's energy includes this, on which the methods can differ much. acac is acetylacetonate.", "r²SCAN+rVV10": -0.32, "HSE06-D3(BJ)": -0.42, "rev-vdW-DF2": -0.16, "RPBE": 0.74, "ωB97M-V": -0.42}, {"member": "fluorinated bixbyite Y₂O₃(111), with 3.1 F per nm²", "note": "[surface] + Hacac → [Y with 1 acac] + HF. With 1 acac, 1 of the surface's own F has gone to a new site, and that state's energy includes this, on which the methods can differ much. acac is acetylacetonate.", "r²SCAN+rVV10": 0.06, "HSE06-D3(BJ)": -0.2, "rev-vdW-DF2": 0.12, "RPBE": 0.82, "ωB97M-V": -0.05}, {"member": "fluorinated monoclinic HfO₂(-111), with 18.3 F per nm²", "note": "[surface] + Hacac → [Hf with 1 acac] + HF. It starts from a rebuilt surface, 1.19 eV below the prepared one in r²SCAN+rVV10, in which the Hf atom has already come out onto the surface, 6.3 Å from its site, and has 6 F as neighbours. An O and an F have also traded sites 8 Å from that atom, which gives 0.2 eV of that gain. With 1 acac, 1 of the surface's own O has changed site. That state's energy includes this, on which the methods can differ much. acac is acetylacetonate. The whole face can rebuild to a lower form. Its own record lists a doubt.", "HSE06-D3(BJ)": -1.05, "rev-vdW-DF2": -0.72, "RPBE": 0.63, "ωB97M-V": -1.18}, {"member": "fluorinated monoclinic ZrO₂(-111), with 18.0 F per nm²", "note": "[surface] + Hacac → [Zr with 1 acac] + HF. It starts from a rebuilt surface, 0.85 eV below the prepared one in r²SCAN+rVV10, in which the Zr atom has already come out onto the surface, 6.4 Å from its site, and has 6 F as neighbours. An O and an F have also traded sites 8 Å from that atom, which gives 0.2 eV of that gain. With 1 acac, 1 of the surface's own O has changed site. That state's energy includes this, on which the methods can differ much. acac is acetylacetonate. The whole face can rebuild to a lower form. Its own record lists a doubt.", "r²SCAN+rVV10": -0.98, "HSE06-D3(BJ)": -1.06, "rev-vdW-DF2": -0.7, "RPBE": 0.63, "ωB97M-V": -1.14}, {"member": "fluorinated rutile SnO₂(110), with 9.3 F per nm²", "note": "[surface] + Hacac → [Sn with 1 acac] + HF. acac is acetylacetonate. Its own record lists a doubt.", "r²SCAN+rVV10": 0.04, "HSE06-D3(BJ)": 0.05, "rev-vdW-DF2": 0.17}, {"member": "fluorinated wurtzite ZnO(10-10), with 11.9 F per nm²", "note": "[surface] + Hacac → [Zn with 1 acac] + HF. With 1 acac, 1 of the surface's own O has changed site. That state's energy includes this, on which the methods can differ much. acac is acetylacetonate. The whole face can rebuild to a lower form.", "r²SCAN+rVV10": -1.22, "HSE06-D3(BJ)": -1.05, "rev-vdW-DF2": -0.88, "RPBE": 0.4}, {"member": "fluorinated α-Al₂O₃(0001), with 10.2 F per nm²", "note": "[surface] + Hacac → [Al with 1 acac] + HF. It starts from a rebuilt surface, 0.97 eV below the prepared one in r²SCAN+rVV10, in which the Al atom has moved 5.5 Å and has 3 F and 3 O as neighbours. acac is acetylacetonate. Its own record lists a doubt.", "r²SCAN+rVV10": -1.47, "HSE06-D3(BJ)": -1.59, "rev-vdW-DF2": -1.35, "ωB97M-V": -1.57}, {"member": "fluorinated α-Al₂O₃(0001), with 15.3 F per nm²", "note": "[surface] + Hacac → [Al with 1 acac] + HF. acac is acetylacetonate. Its own record lists a doubt.", "r²SCAN+rVV10": 1.21, "HSE06-D3(BJ)": 1.0, "rev-vdW-DF2": 1.19, "RPBE": 1.79, "ωB97M-V": 0.94}, {"member": "fluorinated β-Ga₂O₃(010), with 11.6 F per nm²", "note": "[surface] + Hacac → [Ga with 1 acac] + HF. acac is acetylacetonate. The whole face can rebuild to a lower form.", "r²SCAN+rVV10": -1.06, "HSE06-D3(BJ)": -1.08, "RPBE": -0.1, "ωB97M-V": -1.12}, {"member": "α-AlF₃(01-12) at its fivefold site", "note": "[surface] + Hacac → [Al with 1 acac] + HF. acac is acetylacetonate.", "r²SCAN+rVV10": -1.24, "rev-vdW-DF2": -1.02, "RPBE": -0.2}, {"member": "α-AlF₃(01-12) at its sixfold site", "note": "[surface] + Hacac → [Al with 1 acac] + HF. acac is acetylacetonate.", "HSE06-D3(BJ)": -1.23, "rev-vdW-DF2": -1.05, "RPBE": -0.24}, {"member": "α-AlF₃(01-12) with one added AlF₃ unit", "note": "[surface] + Hacac → [Al with 1 acac] + HF. acac is acetylacetonate. By a learned potential, the surface with 1 acac on its Al atom and 1 F fewer is metastable by about 0.3 eV.", "r²SCAN+rVV10": -0.8, "HSE06-D3(BJ)": -0.67, "rev-vdW-DF2": -0.63, "ωB97M-V": -0.93}, {"member": "α-AlF₃(11-20)", "note": "[surface] + Hacac → [Al with 1 acac] + HF. acac is acetylacetonate.", "r²SCAN+rVV10": -1.51, "HSE06-D3(BJ)": -1.51, "rev-vdW-DF2": -1.31, "RPBE": -0.62, "ωB97M-V": -1.58}, {"member": "α-cristobalite SiO₂(101) with 4.9 F per nm²", "note": "[surface] + Hacac → [Si with 1 acac] + HF. acac is acetylacetonate.", "r²SCAN+rVV10": 0.46, "HSE06-D3(BJ)": 0.4, "rev-vdW-DF2": 0.48, "RPBE": 1.16, "ωB97M-V": 0.33}, {"member": "β-PbF₂(111)", "note": "[surface] + Hacac → [Pb with 1 acac] + HF. With 1 acac, 1 of the surface's own F has gone to a new site, and that state's energy includes this, on which the methods can differ much. acac is acetylacetonate. With a first anionic ligand this site rebuilds locally, which in three cases gained only 0.1 to 0.2 eV in r²SCAN+rVV10. The other methods probably differ mostly over that, and not over the exchange. The vacancy rebuilds likewise. The whole face can rebuild to a lower form. Its own record lists a doubt.", "r²SCAN+rVV10": -0.12, "HSE06-D3(BJ)": 0.09, "rev-vdW-DF2": 0.45, "RPBE": 1.62, "ωB97M-V": -0.18}, {"member": "β-Si₃N₄(0001) with 6.0 F and 6.0 NH per nm²", "note": "[surface] + Hacac → [Si with 1 acac] + HF. acac is acetylacetonate. Its own record lists a doubt.", "HSE06-D3(BJ)": 0.48, "rev-vdW-DF2": 0.62, "RPBE": 1.39, "ωB97M-V": 0.41}, {"member": "β-ZrF₄(-111)", "note": "[surface] + Hacac → [Zr with 1 acac] + HF. acac is acetylacetonate.", "r²SCAN+rVV10": -0.4, "HSE06-D3(BJ)": -0.42, "rev-vdW-DF2": -0.25, "RPBE": 0.26, "ωB97M-V": -0.48}, {"member": "β-ZrF₄(100)", "note": "[surface] + Hacac → [Zr with 1 acac] + HF. acac is acetylacetonate.", "HSE06-D3(BJ)": -1.1, "RPBE": 0.03, "ωB97M-V": -1.19}, {"member": "β-ZrF₄(100) with one added ZrF₄ unit", "note": "[surface] + Hacac → [Zr with 1 acac] + HF. It starts from a rebuilt surface, 0.06 eV below the prepared one in r²SCAN+rVV10, in which the Zr atom has 6 F as neighbours. HSE06-D3(BJ), rev-vdW-DF2 and above all RPBE put the prepared surface below the rebuilt one, which shifts their values wherever only one side is rebuilt. acac is acetylacetonate.", "ωB97M-V": -0.9}]}, {"quantity": "the energy to take up the last ligand from another reagent, in eV", "methods_and_checks": ["A model of a step in thermal atomic layer etching. Materials and reagents are varied systematically, so this pair needn't be a known or workable etch. Each value is the energy of its equation's right side less the left, so a large positive one is a very unfavourable step. What isn't in square brackets is a gas. Each gas is the one written molecule, though some would condense or form dimers, as those of Al and Ga do strongly. Plane-wave PAW DFT, with no zero-point terms. Learned potentials proposed the structures, r²SCAN+rVV10 converged them, and any other method is a single point on those. RPBE has no dispersion term, so can put a state that dispersion binds, as it does a large adsorbed molecule, far too high. This sort missed our check against the temperatures at which chlorosilanes and TiCl₄ begin to etch fluoride powders, which tests only an order. Over 17 cases, the energy of an atom's whole removal from one flat face in r²SCAN+rVV10 put 28 of 38 like pairs (74%) in the measured order, where the mark was 75% and chance gives 50%. Those cases rest on seven slabs, and no other ligand or sort of surface was tested. With two or more ligands on the atom, one search alone can miss a far lower form. "], "members": [{"member": "AlN(0001), with three F for every four top Al atoms", "note": "[surface] + Sn(acac)₂ → [Al with 1 acac] + SnF(acac). With 1 acac, 7 of the surface's own F have gone to new sites, and that state's energy includes this, on which the methods can differ much. Its own record lists a doubt.", "r²SCAN+rVV10": -2.43, "HSE06-D3(BJ)": -2.62, "rev-vdW-DF2": -2.14, "RPBE": -1.64, "ωB97M-V": -2.35}, {"member": "BaF₂(111)", "note": "[surface] + Sn(acac)₂ → [Ba with 1 acac] + SnF(acac).", "r²SCAN+rVV10": 0.03, "HSE06-D3(BJ)": -0.04, "rev-vdW-DF2": 0.12, "ωB97M-V": 0.01}, {"member": "CaF₂(111)", "note": "[surface] + Sn(acac)₂ → [Ca with 1 acac] + SnF(acac).", "HSE06-D3(BJ)": 0.1, "rev-vdW-DF2": 0.31, "RPBE": 0.49}, {"member": "CdF₂(111)", "note": "[surface] + Sn(acac)₂ → [Cd with 1 acac] + SnF(acac).", "HSE06-D3(BJ)": -0.32, "rev-vdW-DF2": -0.08, "RPBE": 0.63, "ωB97M-V": -0.22}, {"member": "CoF₂(110)", "note": "[surface] + Sn(acac)₂ → [Co with 1 acac] + SnF(acac). HSE06-D3(BJ), RPBE and rev-vdW-DF2 are less sure here.", "r²SCAN+rVV10": -0.89, "HSE06-D3(BJ)": -0.78, "rev-vdW-DF2": -0.89, "RPBE": -0.34}, {"member": "CrF₃(01-12) at its fivefold site", "note": "[surface] + Sn(acac)₂ → [Cr with 1 acac] + SnF(acac). HSE06-D3(BJ) and rev-vdW-DF2 are less sure here. Its own record lists a doubt.", "r²SCAN+rVV10": -1.79, "HSE06-D3(BJ)": -1.39, "rev-vdW-DF2": -1.62, "ωB97M-V": -1.72}, {"member": "FeF₃(01-12) at its fivefold site", "note": "[surface] + Sn(acac)₂ → [Fe with 1 acac] + SnF(acac). HSE06-D3(BJ) is less sure here.", "r²SCAN+rVV10": -1.29, "HSE06-D3(BJ)": -0.97, "rev-vdW-DF2": -1.12, "RPBE": -0.43}, {"member": "GaF₃(01-12) at its fivefold site", "note": "[surface] + Sn(acac)₂ → [Ga with 1 acac] + SnF(acac).", "r²SCAN+rVV10": -1.46, "HSE06-D3(BJ)": -1.39, "rev-vdW-DF2": -1.27, "RPBE": -0.74, "ωB97M-V": -1.47}, {"member": "GaF₃(01-12) at its sixfold site", "note": "[surface] + Sn(acac)₂ → [Ga with 1 acac] + SnF(acac).", "r²SCAN+rVV10": -1.46, "HSE06-D3(BJ)": -1.39, "rev-vdW-DF2": -1.28, "RPBE": -0.74, "ωB97M-V": -1.47}, {"member": "GaF₃(01-12) with one added GaF₃ unit", "note": "[surface] + Sn(acac)₂ → [Ga with 1 acac] + SnF(acac).", "HSE06-D3(BJ)": -0.98, "RPBE": -0.1}, {"member": "GaN(0001), with three F for every four top Ga atoms", "note": "[surface] + Sn(acac)₂ → [Ga with 1 acac] + SnF(acac). With 1 acac, 4 of the surface's own F have gone to new sites, and that state's energy includes this, on which the methods can differ much. Its own record lists a doubt.", "r²SCAN+rVV10": -1.87, "HSE06-D3(BJ)": -2.09, "rev-vdW-DF2": -1.66, "ωB97M-V": -1.9}, {"member": "HfF₄(-111)", "note": "[surface] + Sn(acac)₂ → [Hf with 1 acac] + SnF(acac). This slab ends otherwise than ZrF₄'s of the same face, with two terminal F on the site for one, so their difference isn't the element's.", "r²SCAN+rVV10": -1.1, "rev-vdW-DF2": -0.94, "RPBE": -0.44, "ωB97M-V": -1.1}, {"member": "HfF₄(100)", "note": "[surface] + Sn(acac)₂ → [Hf with 1 acac] + SnF(acac).", "HSE06-D3(BJ)": -1.46, "rev-vdW-DF2": -1.26, "RPBE": -0.65, "ωB97M-V": -1.5}, {"member": "HfF₄(100) with one added HfF₄ unit", "note": "[surface] + Sn(acac)₂ → [Hf with 1 acac] + SnF(acac). It starts from a rebuilt surface, 0.09 eV below the prepared one in r²SCAN+rVV10, in which the Hf atom has 6 F as neighbours. HSE06-D3(BJ), rev-vdW-DF2 and above all RPBE put the prepared surface below the rebuilt one, which shifts their values wherever only one side is rebuilt.", "r²SCAN+rVV10": -1.23, "HSE06-D3(BJ)": -1.58, "rev-vdW-DF2": -1.47, "ωB97M-V": -1.21}, {"member": "InF₃(01-12)", "note": "[surface] + Sn(acac)₂ → [In with 1 acac] + SnF(acac).", "r²SCAN+rVV10": -0.64, "HSE06-D3(BJ)": -0.64, "rev-vdW-DF2": -0.58, "RPBE": -0.2, "ωB97M-V": -0.63}, {"member": "LaF₃(0001)", "note": "[surface] + Sn(acac)₂ → [La with 1 acac] + SnF(acac).", "r²SCAN+rVV10": -0.25, "HSE06-D3(BJ)": -0.38, "rev-vdW-DF2": -0.2, "RPBE": 0.17}, {"member": "LiF(100)", "note": "[surface] + Sn(acac)₂ → [Li with 1 acac] + SnF(acac).", "r²SCAN+rVV10": 0.81, "HSE06-D3(BJ)": 0.58, "rev-vdW-DF2": 0.79, "RPBE": 0.82, "ωB97M-V": 0.79}, {"member": "MgF₂(110)", "note": "[surface] + Sn(acac)₂ → [Mg with 1 acac] + SnF(acac).", "r²SCAN+rVV10": -0.57, "rev-vdW-DF2": -0.48, "RPBE": -0.17, "ωB97M-V": -0.6}, {"member": "NiF₂(110)", "note": "[surface] + Sn(acac)₂ → [Ni with 1 acac] + SnF(acac).", "r²SCAN+rVV10": -0.94, "HSE06-D3(BJ)": -0.86, "RPBE": -0.37, "ωB97M-V": -0.89}, {"member": "ScF₃(100) at its fivefold site", "note": "[surface] + Sn(acac)₂ → [Sc with 1 acac] + SnF(acac). Its own record lists a doubt.", "r²SCAN+rVV10": -1.11, "HSE06-D3(BJ)": -1.16, "rev-vdW-DF2": -0.99, "RPBE": -0.72, "ωB97M-V": -1.14}, {"member": "ScF₃(100) at its sixfold site", "note": "[surface] + Sn(acac)₂ → [Sc with 1 acac] + SnF(acac). Its own record lists a doubt.", "r²SCAN+rVV10": -1.11, "HSE06-D3(BJ)": -1.16, "rev-vdW-DF2": -0.99, "RPBE": -0.72, "ωB97M-V": -1.14}, {"member": "SnF₄(001)", "note": "[surface] + Sn(acac)₂ → [Sn with 1 acac] + SnF(acac).", "rev-vdW-DF2": -0.8, "RPBE": -0.38}, {"member": "SrF₂(111)", "note": "[surface] + Sn(acac)₂ → [Sr with 1 acac] + SnF(acac).", "r²SCAN+rVV10": 0.18, "HSE06-D3(BJ)": 0.1, "RPBE": 0.63, "ωB97M-V": 0.18}, {"member": "YF₃(010)", "note": "[surface] + Sn(acac)₂ → [Y with 1 acac] + SnF(acac).", "r²SCAN+rVV10": -0.31, "HSE06-D3(BJ)": -0.39, "rev-vdW-DF2": -0.24, "RPBE": 0.18, "ωB97M-V": -0.33}, {"member": "YF₃(010) with one added YF₃ unit", "note": "[surface] + Sn(acac)₂ → [Y with 1 acac] + SnF(acac).", "r²SCAN+rVV10": -0.7, "HSE06-D3(BJ)": -0.71, "rev-vdW-DF2": -0.59, "RPBE": -0.53, "ωB97M-V": -0.7}, {"member": "ZnF₂(101)", "note": "[surface] + Sn(acac)₂ → [Zn with 1 acac] + SnF(acac).", "r²SCAN+rVV10": -0.74, "HSE06-D3(BJ)": -0.71, "rev-vdW-DF2": -0.64, "ωB97M-V": -0.66}, {"member": "ZnF₂(110)", "note": "[surface] + Sn(acac)₂ → [Zn with 1 acac] + SnF(acac).", "r²SCAN+rVV10": -0.67, "HSE06-D3(BJ)": -0.66, "rev-vdW-DF2": -0.51, "RPBE": -0.08, "ωB97M-V": -0.63}, {"member": "ZnF₂(110) with one added ZnF₂ unit", "note": "[surface] + Sn(acac)₂ → [Zn with 1 acac] + SnF(acac).", "r²SCAN+rVV10": -1.16, "HSE06-D3(BJ)": -1.19, "rev-vdW-DF2": -1.11, "RPBE": -0.89}, {"member": "amorphous AlF₃", "note": "[surface] + Sn(acac)₂ → [Al with 1 acac] + SnF(acac). Its own record lists a doubt.", "r²SCAN+rVV10": -0.7, "rev-vdW-DF2": -0.64, "RPBE": -0.49, "ωB97M-V": -0.72}, {"member": "amorphous AlOF", "note": "[surface] + Sn(acac)₂ → [Al with 1 acac] + SnF(acac). It starts from a rebuilt surface, 0.21 eV below the prepared one in r²SCAN+rVV10, in which the Al atom has 4 F and 2 O as neighbours. An O and an F have also traded sites about 5 Å from that atom, which gives 0.05 eV of that gain. With 1 acac, 1 of the surface's own O has changed site. That state's energy includes this, on which the methods can differ much. Its own record lists a doubt.", "r²SCAN+rVV10": -1.18, "HSE06-D3(BJ)": -1.26, "rev-vdW-DF2": -1.07, "RPBE": -0.64, "ωB97M-V": -1.15}, {"member": "amorphous Al₂O₃ with 7.2 F per nm²", "note": "[surface] + Sn(acac)₂ → [Al with 1 acac] + SnF(acac). With 1 acac, the Al atom has moved 2.8 Å from its site. The whole face can rebuild to a lower form. Its own record lists a doubt.", "r²SCAN+rVV10": -1.19, "HSE06-D3(BJ)": -1.21, "rev-vdW-DF2": -1.24, "ωB97M-V": -1.31}, {"member": "amorphous GaF₃", "note": "[surface] + Sn(acac)₂ → [Ga with 1 acac] + SnF(acac). Its own record lists a doubt.", "HSE06-D3(BJ)": -1.18, "rev-vdW-DF2": -1.11, "RPBE": -0.86, "ωB97M-V": -1.19}, {"member": "amorphous HfF₄", "note": "[surface] + Sn(acac)₂ → [Hf with 1 acac] + SnF(acac). Its own record lists a doubt.", "r²SCAN+rVV10": -1.15, "HSE06-D3(BJ)": -1.22, "rev-vdW-DF2": -1.05, "ωB97M-V": -1.15}, {"member": "amorphous HfOF₂", "note": "[surface] + Sn(acac)₂ → [Hf with 1 acac] + SnF(acac). It starts from a rebuilt surface, 0.24 eV below the prepared one in r²SCAN+rVV10, in which the Hf atom has moved 2.1 Å and has 6 F and 1 O as neighbours. With 1 acac, 1 of the surface's own F has gone to a new site, and that state's energy includes this, on which the methods can differ much. Its own record lists a doubt.", "r²SCAN+rVV10": -1.19, "HSE06-D3(BJ)": -1.24, "rev-vdW-DF2": -1.05}, {"member": "amorphous HfO₂ with 6.7 F per nm²", "note": "[surface] + Sn(acac)₂ → [Hf with 1 acac] + SnF(acac). It starts from a rebuilt surface, 0.21 eV below the prepared one in r²SCAN+rVV10, in which the Hf atom has 5 F and 1 O as neighbours. An O and an F beside that atom have traded sites. With 1 acac, 1 of the surface's own F has gone to a new site, and that state's energy includes this, on which the methods can differ much. The whole face can rebuild to a lower form. Its own record lists a doubt.", "r²SCAN+rVV10": -0.66, "HSE06-D3(BJ)": -0.63, "rev-vdW-DF2": -0.39, "ωB97M-V": -0.7}, {"member": "amorphous ZrF₄", "note": "[surface] + Sn(acac)₂ → [Zr with 1 acac] + SnF(acac). Its own record lists a doubt.", "HSE06-D3(BJ)": -0.94, "RPBE": -0.26, "ωB97M-V": -0.96}, {"member": "fluorinated anatase TiO₂(101), with 10.3 F per nm²", "note": "[surface] + Sn(acac)₂ → [Ti with 1 acac] + SnF(acac).", "r²SCAN+rVV10": -0.45, "HSE06-D3(BJ)": -0.45, "rev-vdW-DF2": -0.36, "RPBE": 0.26, "ωB97M-V": -0.37}, {"member": "fluorinated bixbyite In₂O₃(111), with 3.4 F per nm²", "note": "[surface] + Sn(acac)₂ → [In with 1 acac] + SnF(acac). With 1 acac, 1 of the surface's own F has gone to a new site, and that state's energy includes this, on which the methods can differ much.", "r²SCAN+rVV10": -0.55, "HSE06-D3(BJ)": -0.65, "rev-vdW-DF2": -0.42, "RPBE": 0.17, "ωB97M-V": -0.57}, {"member": "fluorinated bixbyite Y₂O₃(111), with 3.1 F per nm²", "note": "[surface] + Sn(acac)₂ → [Y with 1 acac] + SnF(acac). With 1 acac, 1 of the surface's own F has gone to a new site, and that state's energy includes this, on which the methods can differ much.", "r²SCAN+rVV10": -0.17, "HSE06-D3(BJ)": -0.43, "rev-vdW-DF2": -0.14, "RPBE": 0.25, "ωB97M-V": -0.2}, {"member": "fluorinated monoclinic HfO₂(-111), with 18.3 F per nm²", "note": "[surface] + Sn(acac)₂ → [Hf with 1 acac] + SnF(acac). It starts from a rebuilt surface, 1.19 eV below the prepared one in r²SCAN+rVV10, in which the Hf atom has already come out onto the surface, 6.3 Å from its site, and has 6 F as neighbours. An O and an F have also traded sites 8 Å from that atom, which gives 0.2 eV of that gain. With 1 acac, 1 of the surface's own O has changed site. That state's energy includes this, on which the methods can differ much. The whole face can rebuild to a lower form. Its own record lists a doubt.", "r²SCAN+rVV10": -1.31, "HSE06-D3(BJ)": -1.28, "rev-vdW-DF2": -0.98, "RPBE": 0.06}, {"member": "fluorinated monoclinic ZrO₂(-111), with 18.0 F per nm²", "note": "[surface] + Sn(acac)₂ → [Zr with 1 acac] + SnF(acac). It starts from a rebuilt surface, 0.85 eV below the prepared one in r²SCAN+rVV10, in which the Zr atom has already come out onto the surface, 6.4 Å from its site, and has 6 F as neighbours. An O and an F have also traded sites 8 Å from that atom, which gives 0.2 eV of that gain. With 1 acac, 1 of the surface's own O has changed site. That state's energy includes this, on which the methods can differ much. The whole face can rebuild to a lower form. Its own record lists a doubt.", "r²SCAN+rVV10": -1.21, "HSE06-D3(BJ)": -1.29, "rev-vdW-DF2": -0.96, "RPBE": 0.06, "ωB97M-V": -1.29}, {"member": "fluorinated rutile SnO₂(110), with 9.3 F per nm²", "note": "[surface] + Sn(acac)₂ → [Sn with 1 acac] + SnF(acac). Its own record lists a doubt.", "HSE06-D3(BJ)": -0.18, "rev-vdW-DF2": -0.1}, {"member": "fluorinated wurtzite ZnO(10-10), with 11.9 F per nm²", "note": "[surface] + Sn(acac)₂ → [Zn with 1 acac] + SnF(acac). With 1 acac, 1 of the surface's own O has changed site. That state's energy includes this, on which the methods can differ much. The whole face can rebuild to a lower form.", "r²SCAN+rVV10": -1.45, "HSE06-D3(BJ)": -1.28, "rev-vdW-DF2": -1.14, "RPBE": -0.17, "ωB97M-V": -1.47}, {"member": "fluorinated α-Al₂O₃(0001), with 10.2 F per nm²", "note": "[surface] + Sn(acac)₂ → [Al with 1 acac] + SnF(acac). It starts from a rebuilt surface, 0.97 eV below the prepared one in r²SCAN+rVV10, in which the Al atom has moved 5.5 Å and has 3 F and 3 O as neighbours. Its own record lists a doubt.", "r²SCAN+rVV10": -1.7, "HSE06-D3(BJ)": -1.82, "rev-vdW-DF2": -1.61, "ωB97M-V": -1.71}, {"member": "fluorinated α-Al₂O₃(0001), with 15.3 F per nm²", "note": "[surface] + Sn(acac)₂ → [Al with 1 acac] + SnF(acac). Its own record lists a doubt.", "r²SCAN+rVV10": 0.98, "rev-vdW-DF2": 0.93, "RPBE": 1.23, "ωB97M-V": 0.8}, {"member": "fluorinated β-Ga₂O₃(010), with 11.6 F per nm²", "note": "[surface] + Sn(acac)₂ → [Ga with 1 acac] + SnF(acac). The whole face can rebuild to a lower form.", "r²SCAN+rVV10": -1.29, "HSE06-D3(BJ)": -1.31, "RPBE": -0.67, "ωB97M-V": -1.27}, {"member": "α-AlF₃(01-12) at its fivefold site", "note": "[surface] + Sn(acac)₂ → [Al with 1 acac] + SnF(acac).", "r²SCAN+rVV10": -1.46, "HSE06-D3(BJ)": -1.43, "rev-vdW-DF2": -1.29, "ωB97M-V": -1.47}, {"member": "α-AlF₃(01-12) at its sixfold site", "note": "[surface] + Sn(acac)₂ → [Al with 1 acac] + SnF(acac).", "HSE06-D3(BJ)": -1.45, "rev-vdW-DF2": -1.31, "RPBE": -0.81}, {"member": "α-AlF₃(01-12) with one added AlF₃ unit", "note": "[surface] + Sn(acac)₂ → [Al with 1 acac] + SnF(acac). By a learned potential, the surface with 1 acac on its Al atom and 1 F fewer is metastable by about 0.3 eV.", "r²SCAN+rVV10": -1.03, "HSE06-D3(BJ)": -0.9, "rev-vdW-DF2": -0.89, "RPBE": -0.05, "ωB97M-V": -1.08}, {"member": "α-AlF₃(11-20)", "note": "[surface] + Sn(acac)₂ → [Al with 1 acac] + SnF(acac).", "r²SCAN+rVV10": -1.74, "HSE06-D3(BJ)": -1.74, "rev-vdW-DF2": -1.57, "RPBE": -1.19, "ωB97M-V": -1.72}, {"member": "β-PbF₂(111)", "note": "[surface] + Sn(acac)₂ → [Pb with 1 acac] + SnF(acac). With 1 acac, 1 of the surface's own F has gone to a new site, and that state's energy includes this, on which the methods can differ much. With a first anionic ligand this site rebuilds locally, which in three cases gained only 0.1 to 0.2 eV in r²SCAN+rVV10. The other methods probably differ mostly over that, and not over the exchange. The vacancy rebuilds likewise. The whole face can rebuild to a lower form. Its own record lists a doubt.", "r²SCAN+rVV10": -0.35, "HSE06-D3(BJ)": -0.14, "RPBE": 1.06, "ωB97M-V": -0.32}, {"member": "β-Si₃N₄(0001) with 6.0 F and 6.0 NH per nm²", "note": "[surface] + Sn(acac)₂ → [Si with 1 acac] + SnF(acac). Its own record lists a doubt.", "r²SCAN+rVV10": 0.38, "HSE06-D3(BJ)": 0.26, "rev-vdW-DF2": 0.35, "RPBE": 0.82, "ωB97M-V": 0.26}, {"member": "β-ZrF₄(-111)", "note": "[surface] + Sn(acac)₂ → [Zr with 1 acac] + SnF(acac).", "r²SCAN+rVV10": -0.63, "HSE06-D3(BJ)": -0.65, "rev-vdW-DF2": -0.51, "RPBE": -0.3, "ωB97M-V": -0.63}, {"member": "β-ZrF₄(100)", "note": "[surface] + Sn(acac)₂ → [Zr with 1 acac] + SnF(acac).", "RPBE": -0.54}, {"member": "β-ZrF₄(100) with one added ZrF₄ unit", "note": "[surface] + Sn(acac)₂ → [Zr with 1 acac] + SnF(acac). It starts from a rebuilt surface, 0.06 eV below the prepared one in r²SCAN+rVV10, in which the Zr atom has 6 F as neighbours. HSE06-D3(BJ), rev-vdW-DF2 and above all RPBE put the prepared surface below the rebuilt one, which shifts their values wherever only one side is rebuilt.", "r²SCAN+rVV10": -1.06, "HSE06-D3(BJ)": -1.4}]}, {"quantity": "the energy for the atom to leave with its ligands, in eV", "methods_and_checks": ["A model of a step in thermal atomic layer etching. Materials and reagents are varied systematically, so this pair needn't be a known or workable etch. Each value is the energy of its equation's right side less the left, so a large positive one is a very unfavourable step. What isn't in square brackets is a gas. Each gas is the one written molecule, though some would condense or form dimers, as those of Al and Ga do strongly. Plane-wave PAW DFT, with no zero-point terms. Learned potentials proposed the structures, r²SCAN+rVV10 converged them, and any other method is a single point on those. RPBE has no dispersion term, so can put a state that dispersion binds, as it does a large adsorbed molecule, far too high. This sort missed our check against the temperatures at which chlorosilanes and TiCl₄ begin to etch fluoride powders, which tests only an order. Over 17 cases, the energy of an atom's whole removal from one flat face in r²SCAN+rVV10 put 28 of 38 like pairs (74%) in the measured order, where the mark was 75% and chance gives 50%. Those cases rest on seven slabs, and no other ligand or sort of surface was tested. With two or more ligands on the atom, one search alone can miss a far lower form. "], "members": [{"member": "BaF₂(111)", "note": "[Ba with 1 acac] → [vacancy] + BaF(acac).", "r²SCAN+rVV10": 5.47, "HSE06-D3(BJ)": 5.36, "rev-vdW-DF2": 4.91, "RPBE": 3.12, "ωB97M-V": 5.66}, {"member": "CaF₂(111)", "note": "[Ca with 1 acac] → [vacancy] + CaF(acac).", "r²SCAN+rVV10": 5.45, "HSE06-D3(BJ)": 5.45, "rev-vdW-DF2": 4.84, "RPBE": 3.23, "ωB97M-V": 5.52}, {"member": "CdF₂(111)", "note": "[Cd with 1 acac] → [vacancy] + CdF(acac).", "r²SCAN+rVV10": 4.45, "HSE06-D3(BJ)": 3.92, "rev-vdW-DF2": 3.37, "RPBE": 1.08, "ωB97M-V": 4.35}, {"member": "CoF₂(110)", "note": "[Co with 1 acac] → [vacancy] + CoF(acac). In r²SCAN+rVV10 the vacancy can heal by 0.5 eV. HSE06-D3(BJ), RPBE and rev-vdW-DF2 are less sure here.", "r²SCAN+rVV10": 4.27, "HSE06-D3(BJ)": 3.95, "rev-vdW-DF2": 3.09}, {"member": "CrF₃(01-12) at its fivefold site", "note": "[Cr with 1 acac] → [vacancy] + CrF₂(acac). In r²SCAN+rVV10 the vacancy can heal by 1.5 eV. HSE06-D3(BJ) and rev-vdW-DF2 are less sure here. Its own record lists a doubt. ", "r²SCAN+rVV10": 7.01, "HSE06-D3(BJ)": 6.34, "rev-vdW-DF2": 5.71, "RPBE": 2.88}, {"member": "FeF₃(01-12) at its fivefold site", "note": "[Fe with 1 acac] → [vacancy] + FeF₂(acac). In r²SCAN+rVV10 the vacancy can heal by 0.5 eV. HSE06-D3(BJ) is less sure here.", "r²SCAN+rVV10": 4.93, "HSE06-D3(BJ)": 4.1, "rev-vdW-DF2": 3.87, "RPBE": 1.71}, {"member": "GaF₃(01-12) at its fivefold site", "note": "[Ga with 1 acac] → [vacancy] + GaF₂(acac). In r²SCAN+rVV10 the vacancy can heal by 1.1 eV.", "r²SCAN+rVV10": 4.9, "HSE06-D3(BJ)": 4.32, "rev-vdW-DF2": 3.83, "RPBE": 1.72, "ωB97M-V": 4.76}, {"member": "GaF₃(01-12) at its sixfold site", "note": "[Ga with 1 acac] → [vacancy] + GaF₂(acac). In r²SCAN+rVV10 the vacancy can heal by 1.0 eV.", "r²SCAN+rVV10": 4.81, "HSE06-D3(BJ)": 4.2, "rev-vdW-DF2": 3.73, "RPBE": 1.5, "ωB97M-V": 4.6}, {"member": "GaF₃(01-12) with one added GaF₃ unit", "note": "[Ga with 1 acac] → [vacancy] + GaF₂(acac).", "r²SCAN+rVV10": 2.81, "HSE06-D3(BJ)": 2.17, "rev-vdW-DF2": 1.93, "RPBE": -0.25, "ωB97M-V": 2.67}, {"member": "HfF₄(-111)", "note": "[Hf with 1 acac] → [vacancy] + HfF₃(acac). This slab ends otherwise than ZrF₄'s of the same face, with two terminal F on the site for one, so their difference isn't the element's.", "r²SCAN+rVV10": 3.53, "HSE06-D3(BJ)": 3.37, "rev-vdW-DF2": 2.85, "RPBE": 1.08, "ωB97M-V": 3.53}, {"member": "HfF₄(100)", "note": "[Hf with 1 acac] → [vacancy] + HfF₃(acac).", "r²SCAN+rVV10": 4.6, "HSE06-D3(BJ)": 4.16, "rev-vdW-DF2": 3.51, "RPBE": 0.94, "ωB97M-V": 4.66}, {"member": "HfF₄(100) with one added HfF₄ unit", "note": "[Hf with 1 acac] → [vacancy] + HfF₃(acac). It starts from a rebuilt surface, 0.09 eV below the prepared one in r²SCAN+rVV10, in which the Hf atom has 6 F as neighbours. HSE06-D3(BJ), rev-vdW-DF2 and above all RPBE put the prepared surface below the rebuilt one, which shifts their values wherever only one side is rebuilt.", "r²SCAN+rVV10": 2.91, "HSE06-D3(BJ)": 2.66, "rev-vdW-DF2": 2.3, "RPBE": 0.74, "ωB97M-V": 2.95}, {"member": "InF₃(01-12)", "note": "[In with 1 acac] → [vacancy] + InF₂(acac).", "r²SCAN+rVV10": 4.32, "HSE06-D3(BJ)": 3.87, "rev-vdW-DF2": 3.37, "RPBE": 1.5, "ωB97M-V": 4.16}, {"member": "LaF₃(0001)", "note": "[La with 1 acac] → [vacancy] + LaF₂(acac).", "r²SCAN+rVV10": 5.92, "HSE06-D3(BJ)": 5.54, "rev-vdW-DF2": 4.91, "RPBE": 2.07, "ωB97M-V": 6.09}, {"member": "LiF(100)", "note": "[Li with 1 acac] → [vacancy] + Li(acac).", "r²SCAN+rVV10": 2.43, "HSE06-D3(BJ)": 2.65, "rev-vdW-DF2": 2.11, "RPBE": 1.21, "ωB97M-V": 2.38}, {"member": "MgF₂(110)", "note": "[Mg with 1 acac] → [vacancy] + MgF(acac). In r²SCAN+rVV10 the vacancy can heal by 1.0 eV.", "r²SCAN+rVV10": 5.68, "HSE06-D3(BJ)": 5.49, "rev-vdW-DF2": 4.89, "RPBE": 3.28, "ωB97M-V": 5.5}, {"member": "NiF₂(110)", "note": "[Ni with 1 acac] → [vacancy] + NiF(acac). In r²SCAN+rVV10 the vacancy can heal by 0.9 eV. HSE06-D3(BJ) is less sure here.", "r²SCAN+rVV10": 5.38, "HSE06-D3(BJ)": 4.86, "rev-vdW-DF2": 3.91, "RPBE": 1.9, "ωB97M-V": 5.39}, {"member": "ScF₃(100) at its fivefold site", "note": "[Sc with 1 acac] → [vacancy] + ScF₂(acac). In r²SCAN+rVV10 the vacancy can heal by 0.5 eV. Its own record lists a doubt.", "r²SCAN+rVV10": 5.01, "HSE06-D3(BJ)": 5.52, "rev-vdW-DF2": 4.69, "RPBE": 4.06, "ωB97M-V": 5.12}, {"member": "ScF₃(100) at its sixfold site", "note": "[Sc with 1 acac] → [vacancy] + ScF₂(acac). Its own record lists a doubt.", "r²SCAN+rVV10": 4.54, "HSE06-D3(BJ)": 5.07, "rev-vdW-DF2": 4.26, "RPBE": 3.69, "ωB97M-V": 4.62}, {"member": "SnF₄(001)", "note": "[Sn with 1 acac] → [vacancy] + SnF₃(acac).", "r²SCAN+rVV10": 4.65, "HSE06-D3(BJ)": 4.11, "rev-vdW-DF2": 3.45, "RPBE": 1.14, "ωB97M-V": 4.46}, {"member": "SrF₂(111)", "note": "[Sr with 1 acac] → [vacancy] + SrF(acac).", "r²SCAN+rVV10": 5.89, "HSE06-D3(BJ)": 5.78, "rev-vdW-DF2": 5.26, "RPBE": 3.5, "ωB97M-V": 5.96}, {"member": "YF₃(010)", "note": "[Y with 1 acac] → [vacancy] + YF₂(acac).", "r²SCAN+rVV10": 5.83, "HSE06-D3(BJ)": 5.28, "rev-vdW-DF2": 4.83, "RPBE": 2.15, "ωB97M-V": 5.96}, {"member": "YF₃(010) with one added YF₃ unit", "note": "[Y with 1 acac] → [vacancy] + YF₂(acac).", "r²SCAN+rVV10": 3.14, "HSE06-D3(BJ)": 2.95, "rev-vdW-DF2": 2.58, "RPBE": 1.27, "ωB97M-V": 3.08}, {"member": "ZnF₂(101)", "note": "[Zn with 1 acac] → [vacancy] + ZnF(acac).", "r²SCAN+rVV10": 3.69, "HSE06-D3(BJ)": 3.41, "rev-vdW-DF2": 2.99, "RPBE": 1.5, "ωB97M-V": 3.53}, {"member": "ZnF₂(110)", "note": "[Zn with 1 acac] → [vacancy] + ZnF(acac). In r²SCAN+rVV10 the vacancy can heal by 0.7 eV.", "r²SCAN+rVV10": 3.93, "HSE06-D3(BJ)": 3.46, "rev-vdW-DF2": 2.96, "RPBE": 1.07, "ωB97M-V": 3.75}, {"member": "ZnF₂(110) with one added ZnF₂ unit", "note": "[Zn with 1 acac] → [vacancy] + ZnF(acac).", "r²SCAN+rVV10": 2.95, "HSE06-D3(BJ)": 2.56, "rev-vdW-DF2": 2.25, "RPBE": 0.78, "ωB97M-V": 2.8}, {"member": "amorphous AlF₃", "note": "[Al with 1 acac] → [vacancy] + AlF₂(acac). Its own record lists a doubt.", "r²SCAN+rVV10": 3.66, "HSE06-D3(BJ)": 3.19, "rev-vdW-DF2": 3.03, "RPBE": 1.47, "ωB97M-V": 3.56}, {"member": "amorphous AlOF", "note": "[Al with 1 acac] → [vacancy] + AlF₂(acac). It starts from a rebuilt surface, 0.21 eV below the prepared one in r²SCAN+rVV10, in which the Al atom has 4 F and 2 O as neighbours. An O and an F have also traded sites about 5 Å from that atom, which gives 0.05 eV of that gain. With 1 acac, 1 of the surface's own O has changed site. That state's energy includes this, on which the methods can differ much. Around the vacancy, 1 of the surface's own O has changed site. That state's energy includes this, on which the methods can differ much. In r²SCAN+rVV10 the vacancy can heal by 0.8 eV. Its own record lists a doubt.", "r²SCAN+rVV10": 5.32, "HSE06-D3(BJ)": 5.08, "rev-vdW-DF2": 4.35, "RPBE": 1.98, "ωB97M-V": 5.2}, {"member": "amorphous Al₂O₃ with 7.2 F per nm²", "note": "[Al with 1 acac] → [vacancy] + AlF₂(acac). With 1 acac, the Al atom has moved 2.8 Å from its site. The whole face can rebuild to a lower form. Its own record lists a doubt.", "r²SCAN+rVV10": 3.09, "HSE06-D3(BJ)": 3.0, "rev-vdW-DF2": 2.7, "RPBE": 1.39, "ωB97M-V": 3.1}, {"member": "amorphous GaF₃", "note": "[Ga with 1 acac] → [vacancy] + GaF₂(acac). In r²SCAN+rVV10 the vacancy can heal by 0.1 eV. Its own record lists a doubt.", "r²SCAN+rVV10": 2.99, "HSE06-D3(BJ)": 2.66, "rev-vdW-DF2": 2.39, "ωB97M-V": 2.91}, {"member": "amorphous HfF₄", "note": "[Hf with 1 acac] → [vacancy] + HfF₃(acac). Its own record lists a doubt.", "r²SCAN+rVV10": 3.62, "HSE06-D3(BJ)": 3.42, "rev-vdW-DF2": 2.84, "ωB97M-V": 3.68}, {"member": "amorphous HfOF₂", "note": "[Hf with 1 acac] → [vacancy] + HfF₃(acac). It starts from a rebuilt surface, 0.24 eV below the prepared one in r²SCAN+rVV10, in which the Hf atom has moved 2.1 Å and has 6 F and 1 O as neighbours. With 1 acac, 1 of the surface's own F has gone to a new site, and that state's energy includes this, on which the methods can differ much. Its own record lists a doubt.", "r²SCAN+rVV10": 3.85, "HSE06-D3(BJ)": 3.36, "rev-vdW-DF2": 2.86, "RPBE": -0.02, "ωB97M-V": 4.01}, {"member": "amorphous HfO₂ with 6.7 F per nm²", "note": "[Hf with 1 acac] → [vacancy] + HfF₃(acac). It starts from a rebuilt surface, 0.21 eV below the prepared one in r²SCAN+rVV10, in which the Hf atom has 5 F and 1 O as neighbours. An O and an F beside that atom have traded sites. With 1 acac, 1 of the surface's own F has gone to a new site, and that state's energy includes this, on which the methods can differ much. Around the vacancy, 1 of the surface's own O has changed site. That state's energy includes this, on which the methods can differ much. The whole face can rebuild to a lower form. Its own record lists a doubt.", "r²SCAN+rVV10": 4.66, "HSE06-D3(BJ)": 4.37, "rev-vdW-DF2": 3.59, "ωB97M-V": 4.83}, {"member": "amorphous ZrF₄", "note": "[Zr with 1 acac] → [vacancy] + ZrF₃(acac). Its own record lists a doubt.", "r²SCAN+rVV10": 3.47, "HSE06-D3(BJ)": 3.21, "rev-vdW-DF2": 2.78, "ωB97M-V": 3.49}, {"member": "fluorinated anatase TiO₂(101), with 10.3 F per nm²", "note": "[Ti with 1 acac] → [vacancy] + TiF₃(acac). Around the vacancy, 1 of the surface's own O has changed site. That state's energy includes this, on which the methods can differ much.", "r²SCAN+rVV10": 3.69, "HSE06-D3(BJ)": 3.75, "rev-vdW-DF2": 2.97, "ωB97M-V": 3.66}, {"member": "fluorinated bixbyite In₂O₃(111), with 3.4 F per nm²", "note": "[In with 1 acac] → [vacancy] + InF₂(acac). With 1 acac, 1 of the surface's own F has gone to a new site, and that state's energy includes this, on which the methods can differ much.", "r²SCAN+rVV10": 6.02, "HSE06-D3(BJ)": 5.64, "rev-vdW-DF2": 4.91, "RPBE": 2.51, "ωB97M-V": 6.1}, {"member": "fluorinated bixbyite Y₂O₃(111), with 3.1 F per nm²", "note": "[Y with 1 acac] → [vacancy] + YF₂(acac). With 1 acac, 1 of the surface's own F has gone to a new site, and that state's energy includes this, on which the methods can differ much.", "r²SCAN+rVV10": 7.69, "HSE06-D3(BJ)": 7.66, "rev-vdW-DF2": 6.8, "RPBE": 4.41, "ωB97M-V": 8.01}, {"member": "fluorinated monoclinic HfO₂(-111), with 18.3 F per nm²", "note": "[Hf with 1 acac] → [vacancy] + HfF₃(acac). It starts from a rebuilt surface, 1.19 eV below the prepared one in r²SCAN+rVV10, in which the Hf atom has already come out onto the surface, 6.3 Å from its site, and has 6 F as neighbours. An O and an F have also traded sites 8 Å from that atom, which gives 0.2 eV of that gain. With 1 acac, 1 of the surface's own O has changed site. That state's energy includes this, on which the methods can differ much. The whole face can rebuild to a lower form. Its own record lists a doubt.", "r²SCAN+rVV10": 3.56, "HSE06-D3(BJ)": 3.34, "rev-vdW-DF2": 2.74, "RPBE": 0.45, "ωB97M-V": 3.66}, {"member": "fluorinated monoclinic ZrO₂(-111), with 18.0 F per nm²", "note": "[Zr with 1 acac] → [vacancy] + ZrF₃(acac). It starts from a rebuilt surface, 0.85 eV below the prepared one in r²SCAN+rVV10, in which the Zr atom has already come out onto the surface, 6.4 Å from its site, and has 6 F as neighbours. An O and an F have also traded sites 8 Å from that atom, which gives 0.2 eV of that gain. With 1 acac, 1 of the surface's own O has changed site. That state's energy includes this, on which the methods can differ much. The whole face can rebuild to a lower form. Its own record lists a doubt.", "r²SCAN+rVV10": 3.41, "HSE06-D3(BJ)": 3.3, "rev-vdW-DF2": 2.68, "RPBE": 0.37, "ωB97M-V": 3.55}, {"member": "fluorinated rutile SnO₂(110), with 9.3 F per nm²", "note": "[Sn with 1 acac] → [vacancy] + SnF₃(acac). Its own record lists a doubt.", "r²SCAN+rVV10": 5.4, "HSE06-D3(BJ)": 5.22, "rev-vdW-DF2": 4.16, "RPBE": 1.35}, {"member": "fluorinated wurtzite ZnO(10-10), with 11.9 F per nm²", "note": "[Zn with 1 acac] → [vacancy] + ZnF(acac). With 1 acac, 1 of the surface's own O has changed site. That state's energy includes this, on which the methods can differ much. Around the vacancy, 1 of the surface's own O has changed site. That state's energy includes this, on which the methods can differ much. The whole face can rebuild to a lower form.", "r²SCAN+rVV10": 3.44, "HSE06-D3(BJ)": 3.08, "rev-vdW-DF2": 2.71, "RPBE": 0.74, "ωB97M-V": 3.41}, {"member": "fluorinated α-Al₂O₃(0001), with 10.2 F per nm²", "note": "[Al with 1 acac] → [vacancy] + AlF₂(acac). It starts from a rebuilt surface, 0.97 eV below the prepared one in r²SCAN+rVV10, in which the Al atom has moved 5.5 Å and has 3 F and 3 O as neighbours. Its own record lists a doubt.", "r²SCAN+rVV10": 4.73, "HSE06-D3(BJ)": 4.68, "rev-vdW-DF2": 4.2, "RPBE": 2.73, "ωB97M-V": 4.66}, {"member": "fluorinated α-Al₂O₃(0001), with 15.3 F per nm²", "note": "[Al with 1 acac] → [vacancy] + AlF₂(acac). Its own record lists a doubt.", "r²SCAN+rVV10": 2.45, "HSE06-D3(BJ)": 2.41, "rev-vdW-DF2": 1.78, "RPBE": -0.23, "ωB97M-V": 2.51}, {"member": "fluorinated β-Ga₂O₃(010), with 11.6 F per nm²", "note": "[Ga with 1 acac] → [vacancy] + GaF₂(acac). In r²SCAN+rVV10 the vacancy can heal by 1.2 eV. The whole face can rebuild to a lower form.", "r²SCAN+rVV10": 4.94, "HSE06-D3(BJ)": 4.36, "rev-vdW-DF2": 3.94, "RPBE": 1.58, "ωB97M-V": 4.91}, {"member": "α-AlF₃(01-12) at its fivefold site", "note": "[Al with 1 acac] → [vacancy] + AlF₂(acac). In r²SCAN+rVV10 the vacancy can heal by 0.7 eV.", "r²SCAN+rVV10": 5.73, "HSE06-D3(BJ)": 5.24, "rev-vdW-DF2": 4.74, "RPBE": 2.55, "ωB97M-V": 5.57}, {"member": "α-AlF₃(01-12) at its sixfold site", "note": "[Al with 1 acac] → [vacancy] + AlF₂(acac). In r²SCAN+rVV10 the vacancy can heal by 0.8 eV.", "r²SCAN+rVV10": 5.81, "HSE06-D3(BJ)": 5.33, "rev-vdW-DF2": 4.82, "RPBE": 2.67, "ωB97M-V": 5.64}, {"member": "α-AlF₃(01-12) with one added AlF₃ unit", "note": "[Al with 1 acac] → [vacancy] + AlF₂(acac). By a learned potential, the surface with 1 acac on its Al atom and 1 F fewer is metastable by about 0.3 eV.", "r²SCAN+rVV10": 3.11, "HSE06-D3(BJ)": 2.67, "rev-vdW-DF2": 2.44, "RPBE": 0.41, "ωB97M-V": 3.03}, {"member": "α-AlF₃(11-20)", "note": "[Al with 1 acac] → [vacancy] + AlF₂(acac). In r²SCAN+rVV10 the vacancy can heal by 0.9 eV.", "r²SCAN+rVV10": 4.59, "HSE06-D3(BJ)": 4.23, "rev-vdW-DF2": 3.79, "RPBE": 1.97, "ωB97M-V": 4.42}, {"member": "β-PbF₂(111)", "note": "[Pb with 1 acac] → [vacancy] + PbF(acac). With 1 acac, 1 of the surface's own F has gone to a new site, and that state's energy includes this, on which the methods can differ much. With a first anionic ligand this site rebuilds locally, which in three cases gained only 0.1 to 0.2 eV in r²SCAN+rVV10. The other methods probably differ mostly over that, and not over the exchange. The vacancy rebuilds likewise. The whole face can rebuild to a lower form. Its own record lists a doubt.", "r²SCAN+rVV10": 2.57, "HSE06-D3(BJ)": 2.73, "rev-vdW-DF2": 2.58, "RPBE": 1.19, "ωB97M-V": 2.65}, {"member": "β-ZrF₄(-111)", "note": "[Zr with 1 acac] → [vacancy] + ZrF₃(acac).", "r²SCAN+rVV10": 2.92, "HSE06-D3(BJ)": 2.61, "rev-vdW-DF2": 2.16, "RPBE": 0.36, "ωB97M-V": 2.92}, {"member": "β-ZrF₄(100)", "note": "[Zr with 1 acac] → [vacancy] + ZrF₃(acac).", "r²SCAN+rVV10": 4.32, "HSE06-D3(BJ)": 3.96, "rev-vdW-DF2": 3.32, "ωB97M-V": 4.38}, {"member": "β-ZrF₄(100) with one added ZrF₄ unit", "note": "[Zr with 1 acac] → [vacancy] + ZrF₃(acac). It starts from a rebuilt surface, 0.06 eV below the prepared one in r²SCAN+rVV10, in which the Zr atom has 6 F as neighbours. HSE06-D3(BJ), rev-vdW-DF2 and above all RPBE put the prepared surface below the rebuilt one, which shifts their values wherever only one side is rebuilt.", "r²SCAN+rVV10": 2.7, "HSE06-D3(BJ)": 2.48, "rev-vdW-DF2": 2.13, "RPBE": 0.56, "ωB97M-V": 2.71}]}, {"quantity": "the energy of the whole removal from this site, in eV", "methods_and_checks": ["A model of a step in thermal atomic layer etching. Materials and reagents are varied systematically, so this pair needn't be a known or workable etch. Each value is the energy of its equation's right side less the left, so a large positive one is a very unfavourable step. What isn't in square brackets is a gas. Each gas is the one written molecule, though some would condense or form dimers, as those of Al and Ga do strongly. Plane-wave PAW DFT, with no zero-point terms. Learned potentials proposed the structures, r²SCAN+rVV10 converged them, and any other method is a single point on those. RPBE has no dispersion term, so can put a state that dispersion binds, as it does a large adsorbed molecule, far too high. This sort missed our check against the temperatures at which chlorosilanes and TiCl₄ begin to etch fluoride powders, which tests only an order. Over 17 cases, the energy of an atom's whole removal from one flat face in r²SCAN+rVV10 put 28 of 38 like pairs (74%) in the measured order, where the mark was 75% and chance gives 50%. Those cases rest on seven slabs, and no other ligand or sort of surface was tested. With two or more ligands on the atom, one search alone can miss a far lower form. "], "members": [{"member": "BaF₂(111)", "note": "[surface] + Hacac → [vacancy] + BaF(acac) + HF.", "r²SCAN+rVV10": 5.72, "HSE06-D3(BJ)": 5.56, "rev-vdW-DF2": 5.29, "RPBE": 4.16, "ωB97M-V": 5.82}, {"member": "CaF₂(111)", "note": "[surface] + Hacac → [vacancy] + CaF(acac) + HF.", "r²SCAN+rVV10": 5.94, "HSE06-D3(BJ)": 5.78, "rev-vdW-DF2": 5.41, "RPBE": 4.28, "ωB97M-V": 5.95}, {"member": "CdF₂(111)", "note": "[surface] + Hacac → [vacancy] + CdF(acac) + HF.", "r²SCAN+rVV10": 4.41, "HSE06-D3(BJ)": 3.83, "rev-vdW-DF2": 3.55, "RPBE": 2.28, "ωB97M-V": 4.28}, {"member": "CoF₂(110)", "note": "[surface] + Hacac → [vacancy] + CoF(acac) + HF. In r²SCAN+rVV10 the vacancy can heal by 0.5 eV. HSE06-D3(BJ), RPBE and rev-vdW-DF2 are less sure here.", "r²SCAN+rVV10": 3.61, "HSE06-D3(BJ)": 3.4, "rev-vdW-DF2": 2.47, "RPBE": 1.31}, {"member": "CrF₃(01-12) at its fivefold site", "note": "[surface] + Hacac → [vacancy] + CrF₂(acac) + HF. In r²SCAN+rVV10 the vacancy can heal by 1.5 eV. HSE06-D3(BJ) and rev-vdW-DF2 are less sure here. Its own record lists a doubt. ", "r²SCAN+rVV10": 5.45, "HSE06-D3(BJ)": 5.18, "rev-vdW-DF2": 4.34, "RPBE": 2.83}, {"member": "FeF₃(01-12) at its fivefold site", "note": "[surface] + Hacac → [vacancy] + FeF₂(acac) + HF. In r²SCAN+rVV10 the vacancy can heal by 0.5 eV. HSE06-D3(BJ) is less sure here.", "r²SCAN+rVV10": 3.87, "HSE06-D3(BJ)": 3.36, "rev-vdW-DF2": 3.01, "RPBE": 1.84, "ωB97M-V": 3.84}, {"member": "GaF₃(01-12) at its fivefold site", "note": "[surface] + Hacac → [vacancy] + GaF₂(acac) + HF. In r²SCAN+rVV10 the vacancy can heal by 1.1 eV.", "r²SCAN+rVV10": 3.66, "HSE06-D3(BJ)": 3.16, "rev-vdW-DF2": 2.82, "RPBE": 1.55, "ωB97M-V": 3.44}, {"member": "GaF₃(01-12) at its sixfold site", "note": "[surface] + Hacac → [vacancy] + GaF₂(acac) + HF. In r²SCAN+rVV10 the vacancy can heal by 1.0 eV.", "r²SCAN+rVV10": 3.57, "HSE06-D3(BJ)": 3.04, "rev-vdW-DF2": 2.71, "ωB97M-V": 3.28}, {"member": "GaF₃(01-12) with one added GaF₃ unit", "note": "[surface] + Hacac → [vacancy] + GaF₂(acac) + HF.", "r²SCAN+rVV10": 1.91, "HSE06-D3(BJ)": 1.42, "RPBE": 0.22, "ωB97M-V": 1.69}, {"member": "HfF₄(-111)", "note": "[surface] + Hacac → [vacancy] + HfF₃(acac) + HF. This slab ends otherwise than ZrF₄'s of the same face, with two terminal F on the site for one, so their difference isn't the element's.", "r²SCAN+rVV10": 2.66, "HSE06-D3(BJ)": 2.5, "rev-vdW-DF2": 2.17, "RPBE": 1.21, "ωB97M-V": 2.57}, {"member": "HfF₄(100)", "note": "[surface] + Hacac → [vacancy] + HfF₃(acac) + HF.", "r²SCAN+rVV10": 3.35, "HSE06-D3(BJ)": 2.93, "rev-vdW-DF2": 2.52, "RPBE": 0.85, "ωB97M-V": 3.31}, {"member": "HfF₄(100) with one added HfF₄ unit", "note": "[surface] + Hacac → [vacancy] + HfF₃(acac) + HF. It starts from a rebuilt surface, 0.09 eV below the prepared one in r²SCAN+rVV10, in which the Hf atom has 6 F as neighbours. HSE06-D3(BJ), rev-vdW-DF2 and above all RPBE put the prepared surface below the rebuilt one, which shifts their values wherever only one side is rebuilt.", "r²SCAN+rVV10": 1.91, "HSE06-D3(BJ)": 1.31}, {"member": "InF₃(01-12)", "note": "[surface] + Hacac → [vacancy] + InF₂(acac) + HF.", "r²SCAN+rVV10": 3.9, "HSE06-D3(BJ)": 3.46, "rev-vdW-DF2": 3.06, "RPBE": 1.87, "ωB97M-V": 3.68}, {"member": "LaF₃(0001)", "note": "[surface] + Hacac → [vacancy] + LaF₂(acac) + HF.", "r²SCAN+rVV10": 5.9, "HSE06-D3(BJ)": 5.38, "rev-vdW-DF2": 4.97, "RPBE": 2.81, "ωB97M-V": 5.96}, {"member": "LiF(100)", "note": "[surface] + Hacac → [vacancy] + Li(acac) + HF.", "r²SCAN+rVV10": 3.47, "HSE06-D3(BJ)": 3.46, "rev-vdW-DF2": 3.17, "RPBE": 2.59, "ωB97M-V": 3.32}, {"member": "MgF₂(110)", "note": "[surface] + Hacac → [vacancy] + MgF(acac) + HF. In r²SCAN+rVV10 the vacancy can heal by 1.0 eV.", "r²SCAN+rVV10": 5.33, "HSE06-D3(BJ)": 5.04, "rev-vdW-DF2": 4.67, "RPBE": 3.68, "ωB97M-V": 5.05}, {"member": "NiF₂(110)", "note": "[surface] + Hacac → [vacancy] + NiF(acac) + HF. In r²SCAN+rVV10 the vacancy can heal by 0.9 eV. HSE06-D3(BJ) is less sure here.", "r²SCAN+rVV10": 4.67, "HSE06-D3(BJ)": 4.23, "rev-vdW-DF2": 3.31, "RPBE": 2.1, "ωB97M-V": 4.65}, {"member": "ScF₃(100) at its fivefold site", "note": "[surface] + Hacac → [vacancy] + ScF₂(acac) + HF. In r²SCAN+rVV10 the vacancy can heal by 0.5 eV. Its own record lists a doubt.", "r²SCAN+rVV10": 4.13, "HSE06-D3(BJ)": 4.59, "rev-vdW-DF2": 3.97, "RPBE": 3.91, "ωB97M-V": 4.13}, {"member": "ScF₃(100) at its sixfold site", "note": "[surface] + Hacac → [vacancy] + ScF₂(acac) + HF. Its own record lists a doubt.", "r²SCAN+rVV10": 3.66, "HSE06-D3(BJ)": 4.14, "rev-vdW-DF2": 3.53, "RPBE": 3.53, "ωB97M-V": 3.63}, {"member": "SnF₄(001)", "note": "[surface] + Hacac → [vacancy] + SnF₃(acac) + HF.", "r²SCAN+rVV10": 4.05, "HSE06-D3(BJ)": 3.58, "rev-vdW-DF2": 2.91, "ωB97M-V": 3.78}, {"member": "SrF₂(111)", "note": "[surface] + Hacac → [vacancy] + SrF(acac) + HF.", "r²SCAN+rVV10": 6.29, "HSE06-D3(BJ)": 6.11, "rev-vdW-DF2": 5.8, "RPBE": 4.69, "ωB97M-V": 6.29}, {"member": "YF₃(010)", "note": "[surface] + Hacac → [vacancy] + YF₂(acac) + HF.", "r²SCAN+rVV10": 5.74, "HSE06-D3(BJ)": 5.11, "rev-vdW-DF2": 4.85, "RPBE": 2.9, "ωB97M-V": 5.77}, {"member": "YF₃(010) with one added YF₃ unit", "note": "[surface] + Hacac → [vacancy] + YF₂(acac) + HF.", "r²SCAN+rVV10": 2.67, "HSE06-D3(BJ)": 2.47, "rev-vdW-DF2": 2.25, "ωB97M-V": 2.53}, {"member": "ZnF₂(101)", "note": "[surface] + Hacac → [vacancy] + ZnF(acac) + HF.", "r²SCAN+rVV10": 3.18, "HSE06-D3(BJ)": 2.93, "rev-vdW-DF2": 2.61, "RPBE": 1.79, "ωB97M-V": 3.02}, {"member": "ZnF₂(110)", "note": "[surface] + Hacac → [vacancy] + ZnF(acac) + HF. In r²SCAN+rVV10 the vacancy can heal by 0.7 eV.", "r²SCAN+rVV10": 3.48, "HSE06-D3(BJ)": 3.03, "rev-vdW-DF2": 2.71, "RPBE": 1.56, "ωB97M-V": 3.27}, {"member": "ZnF₂(110) with one added ZnF₂ unit", "note": "[surface] + Hacac → [vacancy] + ZnF(acac) + HF.", "r²SCAN+rVV10": 2.02, "HSE06-D3(BJ)": 1.6, "rev-vdW-DF2": 1.4, "RPBE": 0.45, "ωB97M-V": 1.82}, {"member": "amorphous AlF₃", "note": "[surface] + Hacac → [vacancy] + AlF₂(acac) + HF. Its own record lists a doubt.", "r²SCAN+rVV10": 3.2, "HSE06-D3(BJ)": 2.74, "rev-vdW-DF2": 2.65, "RPBE": 1.54, "ωB97M-V": 2.99}, {"member": "amorphous AlOF", "note": "[surface] + Hacac → [vacancy] + AlF₂(acac) + HF. It starts from a rebuilt surface, 0.21 eV below the prepared one in r²SCAN+rVV10, in which the Al atom has 4 F and 2 O as neighbours. An O and an F have also traded sites about 5 Å from that atom, which gives 0.05 eV of that gain. Around the vacancy, 1 of the surface's own O has changed site. That state's energy includes this, on which the methods can differ much. In r²SCAN+rVV10 the vacancy can heal by 0.8 eV. Its own record lists a doubt.", "r²SCAN+rVV10": 4.37, "HSE06-D3(BJ)": 4.04, "rev-vdW-DF2": 3.55, "RPBE": 1.91, "ωB97M-V": 4.2}, {"member": "amorphous Al₂O₃ with 7.2 F per nm²", "note": "[surface] + Hacac → [vacancy] + AlF₂(acac) + HF. The whole face can rebuild to a lower form. Its own record lists a doubt.", "r²SCAN+rVV10": 2.13, "HSE06-D3(BJ)": 2.02, "rev-vdW-DF2": 1.72, "ωB97M-V": 1.94}, {"member": "amorphous GaF₃", "note": "[surface] + Hacac → [vacancy] + GaF₂(acac) + HF. In r²SCAN+rVV10 the vacancy can heal by 0.1 eV. Its own record lists a doubt.", "r²SCAN+rVV10": 2.01, "HSE06-D3(BJ)": 1.71, "rev-vdW-DF2": 1.54, "RPBE": 0.96, "ωB97M-V": 1.87}, {"member": "amorphous HfF₄", "note": "[surface] + Hacac → [vacancy] + HfF₃(acac) + HF. Its own record lists a doubt.", "r²SCAN+rVV10": 2.7, "HSE06-D3(BJ)": 2.43, "rev-vdW-DF2": 2.05, "ωB97M-V": 2.68}, {"member": "amorphous HfOF₂", "note": "[surface] + Hacac → [vacancy] + HfF₃(acac) + HF. It starts from a rebuilt surface, 0.24 eV below the prepared one in r²SCAN+rVV10, in which the Hf atom has moved 2.1 Å and has 6 F and 1 O as neighbours. Its own record lists a doubt.", "r²SCAN+rVV10": 2.89, "HSE06-D3(BJ)": 2.35, "rev-vdW-DF2": 2.08, "ωB97M-V": 2.91}, {"member": "amorphous HfO₂ with 6.7 F per nm²", "note": "[surface] + Hacac → [vacancy] + HfF₃(acac) + HF. It starts from a rebuilt surface, 0.21 eV below the prepared one in r²SCAN+rVV10, in which the Hf atom has 5 F and 1 O as neighbours. An O and an F beside that atom have traded sites. Around the vacancy, 1 of the surface's own O has changed site. That state's energy includes this, on which the methods can differ much. The whole face can rebuild to a lower form. Its own record lists a doubt.", "r²SCAN+rVV10": 4.23, "HSE06-D3(BJ)": 3.97, "rev-vdW-DF2": 3.46, "RPBE": 2.02, "ωB97M-V": 4.28}, {"member": "amorphous ZrF₄", "note": "[surface] + Hacac → [vacancy] + ZrF₃(acac) + HF. Its own record lists a doubt.", "r²SCAN+rVV10": 2.74, "HSE06-D3(BJ)": 2.5, "rev-vdW-DF2": 2.27, "ωB97M-V": 2.67}, {"member": "fluorinated anatase TiO₂(101), with 10.3 F per nm²", "note": "[surface] + Hacac → [vacancy] + TiF₃(acac) + HF. Around the vacancy, 1 of the surface's own O has changed site. That state's energy includes this, on which the methods can differ much.", "r²SCAN+rVV10": 3.48, "HSE06-D3(BJ)": 3.52, "rev-vdW-DF2": 2.87, "RPBE": 1.43, "ωB97M-V": 3.44}, {"member": "fluorinated bixbyite In₂O₃(111), with 3.4 F per nm²", "note": "[surface] + Hacac → [vacancy] + InF₂(acac) + HF.", "r²SCAN+rVV10": 5.7, "HSE06-D3(BJ)": 5.22, "rev-vdW-DF2": 4.75, "RPBE": 3.25, "ωB97M-V": 5.68}, {"member": "fluorinated bixbyite Y₂O₃(111), with 3.1 F per nm²", "note": "[surface] + Hacac → [vacancy] + YF₂(acac) + HF.", "r²SCAN+rVV10": 7.75, "HSE06-D3(BJ)": 7.45, "rev-vdW-DF2": 6.92, "RPBE": 5.23, "ωB97M-V": 7.96}, {"member": "fluorinated monoclinic HfO₂(-111), with 18.3 F per nm²", "note": "[surface] + Hacac → [vacancy] + HfF₃(acac) + HF. It starts from a rebuilt surface, 1.19 eV below the prepared one in r²SCAN+rVV10, in which the Hf atom has already come out onto the surface, 6.3 Å from its site, and has 6 F as neighbours. An O and an F have also traded sites 8 Å from that atom, which gives 0.2 eV of that gain. The whole face can rebuild to a lower form. Its own record lists a doubt.", "r²SCAN+rVV10": 2.48, "HSE06-D3(BJ)": 2.29, "rev-vdW-DF2": 2.01, "RPBE": 1.07, "ωB97M-V": 2.49}, {"member": "fluorinated monoclinic ZrO₂(-111), with 18.0 F per nm²", "note": "[surface] + Hacac → [vacancy] + ZrF₃(acac) + HF. It starts from a rebuilt surface, 0.85 eV below the prepared one in r²SCAN+rVV10, in which the Zr atom has already come out onto the surface, 6.4 Å from its site, and has 6 F as neighbours. An O and an F have also traded sites 8 Å from that atom, which gives 0.2 eV of that gain. The whole face can rebuild to a lower form. Its own record lists a doubt.", "r²SCAN+rVV10": 2.43, "HSE06-D3(BJ)": 2.23, "rev-vdW-DF2": 1.98, "RPBE": 0.99, "ωB97M-V": 2.4}, {"member": "fluorinated rutile SnO₂(110), with 9.3 F per nm²", "note": "[surface] + Hacac → [vacancy] + SnF₃(acac) + HF. Its own record lists a doubt.", "r²SCAN+rVV10": 5.44, "HSE06-D3(BJ)": 5.27, "rev-vdW-DF2": 4.32, "RPBE": 2.53, "ωB97M-V": 5.47}, {"member": "fluorinated wurtzite ZnO(10-10), with 11.9 F per nm²", "note": "[surface] + Hacac → [vacancy] + ZnF(acac) + HF. Around the vacancy, 1 of the surface's own O has changed site. That state's energy includes this, on which the methods can differ much. The whole face can rebuild to a lower form.", "r²SCAN+rVV10": 2.22, "rev-vdW-DF2": 1.83, "RPBE": 1.14, "ωB97M-V": 2.09}, {"member": "fluorinated α-Al₂O₃(0001), with 10.2 F per nm²", "note": "[surface] + Hacac → [vacancy] + AlF₂(acac) + HF. It starts from a rebuilt surface, 0.97 eV below the prepared one in r²SCAN+rVV10, in which the Al atom has moved 5.5 Å and has 3 F and 3 O as neighbours. Its own record lists a doubt.", "r²SCAN+rVV10": 3.26, "HSE06-D3(BJ)": 3.09, "rev-vdW-DF2": 2.85, "RPBE": 1.97, "ωB97M-V": 3.09}, {"member": "fluorinated α-Al₂O₃(0001), with 15.3 F per nm²", "note": "[surface] + Hacac → [vacancy] + AlF₂(acac) + HF. Its own record lists a doubt.", "r²SCAN+rVV10": 3.66, "HSE06-D3(BJ)": 3.41, "rev-vdW-DF2": 2.97, "RPBE": 1.56, "ωB97M-V": 3.46}, {"member": "fluorinated β-Ga₂O₃(010), with 11.6 F per nm²", "note": "[surface] + Hacac → [vacancy] + GaF₂(acac) + HF. In r²SCAN+rVV10 the vacancy can heal by 1.2 eV. The whole face can rebuild to a lower form.", "r²SCAN+rVV10": 3.88, "HSE06-D3(BJ)": 3.28, "rev-vdW-DF2": 3.07, "ωB97M-V": 3.79}, {"member": "α-AlF₃(01-12) at its fivefold site", "note": "[surface] + Hacac → [vacancy] + AlF₂(acac) + HF. In r²SCAN+rVV10 the vacancy can heal by 0.7 eV.", "r²SCAN+rVV10": 4.5, "HSE06-D3(BJ)": 4.04, "rev-vdW-DF2": 3.72, "RPBE": 2.35, "ωB97M-V": 4.25}, {"member": "α-AlF₃(01-12) at its sixfold site", "note": "[surface] + Hacac → [vacancy] + AlF₂(acac) + HF. In r²SCAN+rVV10 the vacancy can heal by 0.8 eV.", "r²SCAN+rVV10": 4.56, "HSE06-D3(BJ)": 4.11, "rev-vdW-DF2": 3.78, "RPBE": 2.43, "ωB97M-V": 4.31}, {"member": "α-AlF₃(01-12) with one added AlF₃ unit", "note": "[surface] + Hacac → [vacancy] + AlF₂(acac) + HF.", "r²SCAN+rVV10": 2.32, "HSE06-D3(BJ)": 2.0, "rev-vdW-DF2": 1.81, "RPBE": 0.93, "ωB97M-V": 2.1}, {"member": "α-AlF₃(11-20)", "note": "[surface] + Hacac → [vacancy] + AlF₂(acac) + HF. In r²SCAN+rVV10 the vacancy can heal by 0.9 eV.", "r²SCAN+rVV10": 3.09, "HSE06-D3(BJ)": 2.72, "rev-vdW-DF2": 2.48, "RPBE": 1.35, "ωB97M-V": 2.84}, {"member": "β-PbF₂(111)", "note": "[surface] + Hacac → [vacancy] + PbF(acac) + HF. With a first anionic ligand this site rebuilds locally, which in three cases gained only 0.1 to 0.2 eV in r²SCAN+rVV10. The other methods probably differ mostly over that, and not over the exchange. The vacancy rebuilds likewise. The whole face can rebuild to a lower form. Its own record lists a doubt.", "r²SCAN+rVV10": 2.45, "HSE06-D3(BJ)": 2.82, "rev-vdW-DF2": 3.03, "RPBE": 2.82, "ωB97M-V": 2.47}, {"member": "β-ZrF₄(-111)", "note": "[surface] + Hacac → [vacancy] + ZrF₃(acac) + HF.", "r²SCAN+rVV10": 2.52, "HSE06-D3(BJ)": 2.19, "rev-vdW-DF2": 1.9, "RPBE": 0.63, "ωB97M-V": 2.44}, {"member": "β-ZrF₄(100)", "note": "[surface] + Hacac → [vacancy] + ZrF₃(acac) + HF.", "r²SCAN+rVV10": 3.22, "HSE06-D3(BJ)": 2.87, "rev-vdW-DF2": 2.44, "RPBE": 0.75, "ωB97M-V": 3.19}, {"member": "β-ZrF₄(100) with one added ZrF₄ unit", "note": "[surface] + Hacac → [vacancy] + ZrF₃(acac) + HF. It starts from a rebuilt surface, 0.06 eV below the prepared one in r²SCAN+rVV10, in which the Zr atom has 6 F as neighbours. HSE06-D3(BJ), rev-vdW-DF2 and above all RPBE put the prepared surface below the rebuilt one, which shifts their values wherever only one side is rebuilt.", "r²SCAN+rVV10": 1.87, "HSE06-D3(BJ)": 1.31, "ωB97M-V": 1.82}]}, {"quantity": "the energy of the whole removal from the bulk crystal, in eV", "methods_and_checks": ["A model of a step in thermal atomic layer etching. Materials and reagents are varied systematically, so this pair needn't be a known or workable etch. Each value is the energy of its equation's right side less the left, so a large positive one is a very unfavourable step. What isn't in square brackets is a gas. Each gas is the one written molecule, though some would condense or form dimers, as those of Al and Ga do strongly. Plane-wave PAW DFT, with no zero-point terms. Learned potentials proposed the structures, r²SCAN+rVV10 converged them, and any other method is a single point on those. RPBE has no dispersion term, so can put a state that dispersion binds, as it does a large adsorbed molecule, far too high. This sort missed our check against the temperatures at which chlorosilanes and TiCl₄ begin to etch fluoride powders, which tests only an order. Over 17 cases, the energy of an atom's whole removal from one flat face in r²SCAN+rVV10 put 28 of 38 like pairs (74%) in the measured order, where the mark was 75% and chance gives 50%. Those cases rest on seven slabs, and no other ligand or sort of surface was tested. With two or more ligands on the atom, one search alone can miss a far lower form. "], "members": [{"member": "BaF₂(111)", "note": "[Ba's share of the crystal] + Hacac → BaF(acac) + HF. It doesn't depend on the face.", "r²SCAN+rVV10": 3.78, "HSE06-D3(BJ)": 3.71, "rev-vdW-DF2": 3.48, "RPBE": 2.65, "ωB97M-V": 3.77}, {"member": "CaF₂(111)", "note": "[Ca's share of the crystal] + Hacac → CaF(acac) + HF. It doesn't depend on the face.", "r²SCAN+rVV10": 4.01, "HSE06-D3(BJ)": 3.9, "rev-vdW-DF2": 3.61, "RPBE": 2.73, "ωB97M-V": 3.89}, {"member": "CdF₂(111)", "note": "[Cd's share of the crystal] + Hacac → CdF(acac) + HF. It doesn't depend on the face.", "r²SCAN+rVV10": 2.94, "HSE06-D3(BJ)": 2.56, "rev-vdW-DF2": 2.3, "RPBE": 1.37, "ωB97M-V": 2.76}, {"member": "CoF₂(110)", "note": "[Co's share of the crystal] + Hacac → CoF(acac) + HF. It doesn't depend on the face.", "r²SCAN+rVV10": 2.36, "HSE06-D3(BJ)": 2.25, "rev-vdW-DF2": 1.59}, {"member": "CrF₃(01-12) at its fivefold site", "note": "[Cr's share of the crystal] + Hacac → CrF₂(acac) + HF. It doesn't depend on the face. Its own record lists a doubt.", "r²SCAN+rVV10": 2.96, "HSE06-D3(BJ)": 2.68, "rev-vdW-DF2": 2.24, "RPBE": 1.31, "ωB97M-V": 2.93}, {"member": "FeF₃(01-12) at its fivefold site", "note": "[Fe's share of the crystal] + Hacac → FeF₂(acac) + HF. It doesn't depend on the face.", "r²SCAN+rVV10": 1.94, "HSE06-D3(BJ)": 1.58, "rev-vdW-DF2": 1.37, "RPBE": 0.55}, {"member": "GaF₃(01-12) at its fivefold site", "note": "[Ga's share of the crystal] + Hacac → GaF₂(acac) + HF. It doesn't depend on the face.", "r²SCAN+rVV10": 1.83, "HSE06-D3(BJ)": 1.46, "RPBE": 0.41, "ωB97M-V": 1.64}, {"member": "GaF₃(01-12) at its sixfold site", "note": "[Ga's share of the crystal] + Hacac → GaF₂(acac) + HF. It doesn't depend on the face.", "r²SCAN+rVV10": 1.83, "HSE06-D3(BJ)": 1.46, "RPBE": 0.41, "ωB97M-V": 1.64}, {"member": "GaF₃(01-12) with one added GaF₃ unit", "note": "[Ga's share of the crystal] + Hacac → GaF₂(acac) + HF. It doesn't depend on the face.", "r²SCAN+rVV10": 1.83, "HSE06-D3(BJ)": 1.46, "RPBE": 0.41, "ωB97M-V": 1.64}, {"member": "HfF₄(-111)", "note": "[Hf's share of the crystal] + Hacac → HfF₃(acac) + HF. It doesn't depend on the face.", "r²SCAN+rVV10": 2.43, "HSE06-D3(BJ)": 2.09, "rev-vdW-DF2": 1.8, "RPBE": 0.53, "ωB97M-V": 2.39}, {"member": "HfF₄(100)", "note": "[Hf's share of the crystal] + Hacac → HfF₃(acac) + HF. It doesn't depend on the face.", "r²SCAN+rVV10": 2.43, "HSE06-D3(BJ)": 2.09, "rev-vdW-DF2": 1.8, "RPBE": 0.53, "ωB97M-V": 2.39}, {"member": "HfF₄(100) with one added HfF₄ unit", "note": "[Hf's share of the crystal] + Hacac → HfF₃(acac) + HF. It doesn't depend on the face.", "r²SCAN+rVV10": 2.43, "HSE06-D3(BJ)": 2.09, "rev-vdW-DF2": 1.8, "RPBE": 0.53, "ωB97M-V": 2.39}, {"member": "InF₃(01-12)", "note": "[In's share of the crystal] + Hacac → InF₂(acac) + HF. It doesn't depend on the face.", "r²SCAN+rVV10": 2.72, "HSE06-D3(BJ)": 2.38, "rev-vdW-DF2": 2.15, "ωB97M-V": 2.51}, {"member": "LaF₃(0001)", "note": "[La's share of the crystal] + Hacac → LaF₂(acac) + HF. It doesn't depend on the face.", "r²SCAN+rVV10": 4.16, "HSE06-D3(BJ)": 3.92, "rev-vdW-DF2": 3.58, "RPBE": 2.15, "ωB97M-V": 4.19}, {"member": "LiF(100)", "note": "[Li's share of the crystal] + Hacac → Li(acac) + HF. It doesn't depend on the face.", "r²SCAN+rVV10": 2.31, "HSE06-D3(BJ)": 2.36, "rev-vdW-DF2": 2.11, "RPBE": 1.68, "ωB97M-V": 2.18}, {"member": "MgF₂(110)", "note": "[Mg's share of the crystal] + Hacac → MgF(acac) + HF. It doesn't depend on the face.", "r²SCAN+rVV10": 3.5, "HSE06-D3(BJ)": 3.33, "rev-vdW-DF2": 3.07, "RPBE": 2.34, "ωB97M-V": 3.28}, {"member": "NiF₂(110)", "note": "[Ni's share of the crystal] + Hacac → NiF(acac) + HF. It doesn't depend on the face.", "r²SCAN+rVV10": 2.7, "HSE06-D3(BJ)": 2.41, "rev-vdW-DF2": 1.79, "RPBE": 1.01, "ωB97M-V": 2.66}, {"member": "ScF₃(100) at its fivefold site", "note": "[Sc's share of the crystal] + Hacac → ScF₂(acac) + HF. It doesn't depend on the face. Its own record lists a doubt.", "r²SCAN+rVV10": 2.86, "HSE06-D3(BJ)": 2.76, "rev-vdW-DF2": 2.45, "RPBE": 1.81, "ωB97M-V": 2.82}, {"member": "ScF₃(100) at its sixfold site", "note": "[Sc's share of the crystal] + Hacac → ScF₂(acac) + HF. It doesn't depend on the face. Its own record lists a doubt.", "r²SCAN+rVV10": 2.86, "HSE06-D3(BJ)": 2.76, "rev-vdW-DF2": 2.45, "RPBE": 1.81, "ωB97M-V": 2.82}, {"member": "SnF₄(001)", "note": "[Sn's share of the crystal] + Hacac → SnF₃(acac) + HF. It doesn't depend on the face.", "r²SCAN+rVV10": 1.61, "HSE06-D3(BJ)": 1.28, "rev-vdW-DF2": 1.1, "RPBE": 0.15}, {"member": "SrF₂(111)", "note": "[Sr's share of the crystal] + Hacac → SrF(acac) + HF. It doesn't depend on the face.", "r²SCAN+rVV10": 4.14, "HSE06-D3(BJ)": 4.04, "rev-vdW-DF2": 3.78, "RPBE": 2.93, "ωB97M-V": 4.05}, {"member": "YF₃(010)", "note": "[Y's share of the crystal] + Hacac → YF₂(acac) + HF. It doesn't depend on the face.", "r²SCAN+rVV10": 3.99, "HSE06-D3(BJ)": 3.64, "rev-vdW-DF2": 3.37, "RPBE": 2.01, "ωB97M-V": 3.93}, {"member": "YF₃(010) with one added YF₃ unit", "note": "[Y's share of the crystal] + Hacac → YF₂(acac) + HF. It doesn't depend on the face.", "r²SCAN+rVV10": 3.99, "HSE06-D3(BJ)": 3.64, "rev-vdW-DF2": 3.37, "RPBE": 2.01, "ωB97M-V": 3.93}, {"member": "ZnF₂(101)", "note": "[Zn's share of the crystal] + Hacac → ZnF(acac) + HF. It doesn't depend on the face.", "r²SCAN+rVV10": 2.31, "HSE06-D3(BJ)": 2.02, "rev-vdW-DF2": 1.78, "RPBE": 1.0, "ωB97M-V": 2.14}, {"member": "ZnF₂(110)", "note": "[Zn's share of the crystal] + Hacac → ZnF(acac) + HF. It doesn't depend on the face.", "r²SCAN+rVV10": 2.31, "HSE06-D3(BJ)": 2.02, "rev-vdW-DF2": 1.78, "RPBE": 1.0, "ωB97M-V": 2.14}, {"member": "ZnF₂(110) with one added ZnF₂ unit", "note": "[Zn's share of the crystal] + Hacac → ZnF(acac) + HF. It doesn't depend on the face.", "r²SCAN+rVV10": 2.31, "HSE06-D3(BJ)": 2.02, "rev-vdW-DF2": 1.78, "RPBE": 1.0, "ωB97M-V": 2.14}, {"member": "α-AlF₃(01-12) at its fivefold site", "note": "[Al's share of the crystal] + Hacac → AlF₂(acac) + HF. It doesn't depend on the face.", "r²SCAN+rVV10": 2.24, "HSE06-D3(BJ)": 1.94, "rev-vdW-DF2": 1.79, "RPBE": 0.92}, {"member": "α-AlF₃(01-12) at its sixfold site", "note": "[Al's share of the crystal] + Hacac → AlF₂(acac) + HF. It doesn't depend on the face.", "r²SCAN+rVV10": 2.24, "HSE06-D3(BJ)": 1.94, "rev-vdW-DF2": 1.79, "RPBE": 0.92}, {"member": "α-AlF₃(01-12) with one added AlF₃ unit", "note": "[Al's share of the crystal] + Hacac → AlF₂(acac) + HF. It doesn't depend on the face.", "r²SCAN+rVV10": 2.24, "HSE06-D3(BJ)": 1.94, "rev-vdW-DF2": 1.79, "RPBE": 0.92}, {"member": "α-AlF₃(11-20)", "note": "[Al's share of the crystal] + Hacac → AlF₂(acac) + HF. It doesn't depend on the face.", "r²SCAN+rVV10": 2.24, "HSE06-D3(BJ)": 1.94, "rev-vdW-DF2": 1.79, "RPBE": 0.92}, {"member": "β-PbF₂(111)", "note": "[Pb's share of the crystal] + Hacac → PbF(acac) + HF. It doesn't depend on the face. Its own record lists a doubt.", "r²SCAN+rVV10": 2.19, "HSE06-D3(BJ)": 2.08, "rev-vdW-DF2": 2.0, "RPBE": 1.28, "ωB97M-V": 2.1}, {"member": "β-ZrF₄(-111)", "note": "[Zr's share of the crystal] + Hacac → ZrF₃(acac) + HF. It doesn't depend on the face.", "r²SCAN+rVV10": 2.36, "HSE06-D3(BJ)": 2.06, "rev-vdW-DF2": 1.77, "RPBE": 0.48, "ωB97M-V": 2.32}, {"member": "β-ZrF₄(100)", "note": "[Zr's share of the crystal] + Hacac → ZrF₃(acac) + HF. It doesn't depend on the face.", "r²SCAN+rVV10": 2.36, "HSE06-D3(BJ)": 2.06, "rev-vdW-DF2": 1.77, "RPBE": 0.48, "ωB97M-V": 2.32}, {"member": "β-ZrF₄(100) with one added ZrF₄ unit", "note": "[Zr's share of the crystal] + Hacac → ZrF₃(acac) + HF. It doesn't depend on the face.", "r²SCAN+rVV10": 2.36, "HSE06-D3(BJ)": 2.06, "rev-vdW-DF2": 1.77, "RPBE": 0.48, "ωB97M-V": 2.32}]}, {"quantity": "the energy of the whole removal from this site by that reagent, in eV", "methods_and_checks": ["A model of a step in thermal atomic layer etching. Materials and reagents are varied systematically, so this pair needn't be a known or workable etch. Each value is the energy of its equation's right side less the left, so a large positive one is a very unfavourable step. What isn't in square brackets is a gas. Each gas is the one written molecule, though some would condense or form dimers, as those of Al and Ga do strongly. Plane-wave PAW DFT, with no zero-point terms. Learned potentials proposed the structures, r²SCAN+rVV10 converged them, and any other method is a single point on those. RPBE has no dispersion term, so can put a state that dispersion binds, as it does a large adsorbed molecule, far too high. This sort missed our check against the temperatures at which chlorosilanes and TiCl₄ begin to etch fluoride powders, which tests only an order. Over 17 cases, the energy of an atom's whole removal from one flat face in r²SCAN+rVV10 put 28 of 38 like pairs (74%) in the measured order, where the mark was 75% and chance gives 50%. Those cases rest on seven slabs, and no other ligand or sort of surface was tested. With two or more ligands on the atom, one search alone can miss a far lower form. "], "members": [{"member": "BaF₂(111)", "note": "[surface] + Sn(acac)₂ → [vacancy] + BaF(acac) + SnF(acac).", "r²SCAN+rVV10": 5.5, "HSE06-D3(BJ)": 5.33, "rev-vdW-DF2": 5.03, "RPBE": 3.59, "ωB97M-V": 5.67}, {"member": "CaF₂(111)", "note": "[surface] + Sn(acac)₂ → [vacancy] + CaF(acac) + SnF(acac).", "r²SCAN+rVV10": 5.72, "HSE06-D3(BJ)": 5.56, "rev-vdW-DF2": 5.14, "RPBE": 3.71, "ωB97M-V": 5.8}, {"member": "CdF₂(111)", "note": "[surface] + Sn(acac)₂ → [vacancy] + CdF(acac) + SnF(acac).", "r²SCAN+rVV10": 4.18, "HSE06-D3(BJ)": 3.6, "rev-vdW-DF2": 3.29, "RPBE": 1.72, "ωB97M-V": 4.13}, {"member": "CoF₂(110)", "note": "[surface] + Sn(acac)₂ → [vacancy] + CoF(acac) + SnF(acac). In r²SCAN+rVV10 the vacancy can heal by 0.5 eV. HSE06-D3(BJ), RPBE and rev-vdW-DF2 are less sure here.", "r²SCAN+rVV10": 3.38, "HSE06-D3(BJ)": 3.17, "rev-vdW-DF2": 2.21, "RPBE": 0.75}, {"member": "CrF₃(01-12) at its fivefold site", "note": "[surface] + Sn(acac)₂ → [vacancy] + CrF₂(acac) + SnF(acac). In r²SCAN+rVV10 the vacancy can heal by 1.5 eV. HSE06-D3(BJ) and rev-vdW-DF2 are less sure here. Its own record lists a doubt. ", "r²SCAN+rVV10": 5.22, "HSE06-D3(BJ)": 4.95, "rev-vdW-DF2": 4.08, "RPBE": 2.27}, {"member": "FeF₃(01-12) at its fivefold site", "note": "[surface] + Sn(acac)₂ → [vacancy] + FeF₂(acac) + SnF(acac). In r²SCAN+rVV10 the vacancy can heal by 0.5 eV. HSE06-D3(BJ) is less sure here.", "r²SCAN+rVV10": 3.64, "HSE06-D3(BJ)": 3.13, "rev-vdW-DF2": 2.75, "RPBE": 1.28, "ωB97M-V": 3.69}, {"member": "GaF₃(01-12) at its fivefold site", "note": "[surface] + Sn(acac)₂ → [vacancy] + GaF₂(acac) + SnF(acac). In r²SCAN+rVV10 the vacancy can heal by 1.1 eV.", "r²SCAN+rVV10": 3.44, "HSE06-D3(BJ)": 2.93, "rev-vdW-DF2": 2.56, "RPBE": 0.98, "ωB97M-V": 3.29}, {"member": "GaF₃(01-12) at its sixfold site", "note": "[surface] + Sn(acac)₂ → [vacancy] + GaF₂(acac) + SnF(acac). In r²SCAN+rVV10 the vacancy can heal by 1.0 eV.", "r²SCAN+rVV10": 3.35, "HSE06-D3(BJ)": 2.81, "rev-vdW-DF2": 2.45, "ωB97M-V": 3.13}, {"member": "GaF₃(01-12) with one added GaF₃ unit", "note": "[surface] + Sn(acac)₂ → [vacancy] + GaF₂(acac) + SnF(acac).", "r²SCAN+rVV10": 1.68, "HSE06-D3(BJ)": 1.19, "rev-vdW-DF2": 0.98, "RPBE": -0.35, "ωB97M-V": 1.54}, {"member": "HfF₄(-111)", "note": "[surface] + Sn(acac)₂ → [vacancy] + HfF₃(acac) + SnF(acac). This slab ends otherwise than ZrF₄'s of the same face, with two terminal F on the site for one, so their difference isn't the element's.", "r²SCAN+rVV10": 2.43, "HSE06-D3(BJ)": 2.27, "rev-vdW-DF2": 1.91, "RPBE": 0.64, "ωB97M-V": 2.42}, {"member": "HfF₄(100)", "note": "[surface] + Sn(acac)₂ → [vacancy] + HfF₃(acac) + SnF(acac).", "r²SCAN+rVV10": 3.12, "HSE06-D3(BJ)": 2.7, "rev-vdW-DF2": 2.25, "ωB97M-V": 3.16}, {"member": "HfF₄(100) with one added HfF₄ unit", "note": "[surface] + Sn(acac)₂ → [vacancy] + HfF₃(acac) + SnF(acac). It starts from a rebuilt surface, 0.09 eV below the prepared one in r²SCAN+rVV10, in which the Hf atom has 6 F as neighbours. HSE06-D3(BJ), rev-vdW-DF2 and above all RPBE put the prepared surface below the rebuilt one, which shifts their values wherever only one side is rebuilt.", "r²SCAN+rVV10": 1.68, "HSE06-D3(BJ)": 1.08, "ωB97M-V": 1.74}, {"member": "InF₃(01-12)", "note": "[surface] + Sn(acac)₂ → [vacancy] + InF₂(acac) + SnF(acac).", "r²SCAN+rVV10": 3.68, "HSE06-D3(BJ)": 3.23, "rev-vdW-DF2": 2.79, "ωB97M-V": 3.53}, {"member": "LaF₃(0001)", "note": "[surface] + Sn(acac)₂ → [vacancy] + LaF₂(acac) + SnF(acac).", "r²SCAN+rVV10": 5.67, "HSE06-D3(BJ)": 5.15, "rev-vdW-DF2": 4.71, "RPBE": 2.24, "ωB97M-V": 5.82}, {"member": "LiF(100)", "note": "[surface] + Sn(acac)₂ → [vacancy] + Li(acac) + SnF(acac).", "r²SCAN+rVV10": 3.24, "HSE06-D3(BJ)": 3.23, "rev-vdW-DF2": 2.9, "RPBE": 2.02, "ωB97M-V": 3.17}, {"member": "MgF₂(110)", "note": "[surface] + Sn(acac)₂ → [vacancy] + MgF(acac) + SnF(acac). In r²SCAN+rVV10 the vacancy can heal by 1.0 eV.", "r²SCAN+rVV10": 5.1, "HSE06-D3(BJ)": 4.82, "rev-vdW-DF2": 4.41, "RPBE": 3.11, "ωB97M-V": 4.9}, {"member": "NiF₂(110)", "note": "[surface] + Sn(acac)₂ → [vacancy] + NiF(acac) + SnF(acac). In r²SCAN+rVV10 the vacancy can heal by 0.9 eV. HSE06-D3(BJ) is less sure here.", "r²SCAN+rVV10": 4.44, "HSE06-D3(BJ)": 4.0, "rev-vdW-DF2": 3.05, "RPBE": 1.53, "ωB97M-V": 4.5}, {"member": "ScF₃(100) at its fivefold site", "note": "[surface] + Sn(acac)₂ → [vacancy] + ScF₂(acac) + SnF(acac). In r²SCAN+rVV10 the vacancy can heal by 0.5 eV. Its own record lists a doubt.", "r²SCAN+rVV10": 3.91, "HSE06-D3(BJ)": 4.36, "rev-vdW-DF2": 3.7, "RPBE": 3.34, "ωB97M-V": 3.98}, {"member": "ScF₃(100) at its sixfold site", "note": "[surface] + Sn(acac)₂ → [vacancy] + ScF₂(acac) + SnF(acac). Its own record lists a doubt.", "r²SCAN+rVV10": 3.44, "HSE06-D3(BJ)": 3.91, "rev-vdW-DF2": 3.27, "RPBE": 2.97, "ωB97M-V": 3.48}, {"member": "SnF₄(001)", "note": "[surface] + Sn(acac)₂ → [vacancy] + SnF₃(acac) + SnF(acac).", "r²SCAN+rVV10": 3.82, "HSE06-D3(BJ)": 3.35, "rev-vdW-DF2": 2.65, "ωB97M-V": 3.63}, {"member": "SrF₂(111)", "note": "[surface] + Sn(acac)₂ → [vacancy] + SrF(acac) + SnF(acac).", "r²SCAN+rVV10": 6.06, "HSE06-D3(BJ)": 5.88, "rev-vdW-DF2": 5.54, "RPBE": 4.12, "ωB97M-V": 6.14}, {"member": "YF₃(010)", "note": "[surface] + Sn(acac)₂ → [vacancy] + YF₂(acac) + SnF(acac).", "r²SCAN+rVV10": 5.52, "HSE06-D3(BJ)": 4.88, "rev-vdW-DF2": 4.59, "RPBE": 2.33, "ωB97M-V": 5.62}, {"member": "YF₃(010) with one added YF₃ unit", "note": "[surface] + Sn(acac)₂ → [vacancy] + YF₂(acac) + SnF(acac).", "r²SCAN+rVV10": 2.44, "HSE06-D3(BJ)": 2.24, "rev-vdW-DF2": 1.99, "RPBE": 0.74, "ωB97M-V": 2.38}, {"member": "ZnF₂(101)", "note": "[surface] + Sn(acac)₂ → [vacancy] + ZnF(acac) + SnF(acac).", "r²SCAN+rVV10": 2.95, "HSE06-D3(BJ)": 2.7, "rev-vdW-DF2": 2.35, "RPBE": 1.22, "ωB97M-V": 2.87}, {"member": "ZnF₂(110)", "note": "[surface] + Sn(acac)₂ → [vacancy] + ZnF(acac) + SnF(acac). In r²SCAN+rVV10 the vacancy can heal by 0.7 eV.", "r²SCAN+rVV10": 3.26, "HSE06-D3(BJ)": 2.8, "rev-vdW-DF2": 2.45, "RPBE": 0.99, "ωB97M-V": 3.12}, {"member": "ZnF₂(110) with one added ZnF₂ unit", "note": "[surface] + Sn(acac)₂ → [vacancy] + ZnF(acac) + SnF(acac).", "r²SCAN+rVV10": 1.79, "HSE06-D3(BJ)": 1.37, "rev-vdW-DF2": 1.14, "RPBE": -0.11, "ωB97M-V": 1.67}, {"member": "amorphous AlF₃", "note": "[surface] + Sn(acac)₂ → [vacancy] + AlF₂(acac) + SnF(acac). Its own record lists a doubt.", "r²SCAN+rVV10": 2.97, "HSE06-D3(BJ)": 2.51, "rev-vdW-DF2": 2.39, "RPBE": 0.97, "ωB97M-V": 2.84}, {"member": "amorphous AlOF", "note": "[surface] + Sn(acac)₂ → [vacancy] + AlF₂(acac) + SnF(acac). It starts from a rebuilt surface, 0.21 eV below the prepared one in r²SCAN+rVV10, in which the Al atom has 4 F and 2 O as neighbours. An O and an F have also traded sites about 5 Å from that atom, which gives 0.05 eV of that gain. Around the vacancy, 1 of the surface's own O has changed site. That state's energy includes this, on which the methods can differ much. In r²SCAN+rVV10 the vacancy can heal by 0.8 eV. Its own record lists a doubt.", "r²SCAN+rVV10": 4.14, "HSE06-D3(BJ)": 3.81, "rev-vdW-DF2": 3.29, "RPBE": 1.34, "ωB97M-V": 4.05}, {"member": "amorphous Al₂O₃ with 7.2 F per nm²", "note": "[surface] + Sn(acac)₂ → [vacancy] + AlF₂(acac) + SnF(acac). The whole face can rebuild to a lower form. Its own record lists a doubt.", "r²SCAN+rVV10": 1.9, "HSE06-D3(BJ)": 1.79, "rev-vdW-DF2": 1.46, "RPBE": 0.3, "ωB97M-V": 1.8}, {"member": "amorphous GaF₃", "note": "[surface] + Sn(acac)₂ → [vacancy] + GaF₂(acac) + SnF(acac). In r²SCAN+rVV10 the vacancy can heal by 0.1 eV. Its own record lists a doubt.", "r²SCAN+rVV10": 1.78, "rev-vdW-DF2": 1.28, "RPBE": 0.39, "ωB97M-V": 1.72}, {"member": "amorphous HfF₄", "note": "[surface] + Sn(acac)₂ → [vacancy] + HfF₃(acac) + SnF(acac). Its own record lists a doubt.", "r²SCAN+rVV10": 2.47, "HSE06-D3(BJ)": 2.2, "rev-vdW-DF2": 1.79, "ωB97M-V": 2.53}, {"member": "amorphous HfOF₂", "note": "[surface] + Sn(acac)₂ → [vacancy] + HfF₃(acac) + SnF(acac). It starts from a rebuilt surface, 0.24 eV below the prepared one in r²SCAN+rVV10, in which the Hf atom has moved 2.1 Å and has 6 F and 1 O as neighbours. Its own record lists a doubt.", "r²SCAN+rVV10": 2.66, "HSE06-D3(BJ)": 2.12, "rev-vdW-DF2": 1.81, "RPBE": -0.3, "ωB97M-V": 2.76}, {"member": "amorphous HfO₂ with 6.7 F per nm²", "note": "[surface] + Sn(acac)₂ → [vacancy] + HfF₃(acac) + SnF(acac). It starts from a rebuilt surface, 0.21 eV below the prepared one in r²SCAN+rVV10, in which the Hf atom has 5 F and 1 O as neighbours. An O and an F beside that atom have traded sites. Around the vacancy, 1 of the surface's own O has changed site. That state's energy includes this, on which the methods can differ much. The whole face can rebuild to a lower form. Its own record lists a doubt.", "r²SCAN+rVV10": 4.0, "HSE06-D3(BJ)": 3.74, "rev-vdW-DF2": 3.2, "RPBE": 1.45, "ωB97M-V": 4.14}, {"member": "amorphous ZrF₄", "note": "[surface] + Sn(acac)₂ → [vacancy] + ZrF₃(acac) + SnF(acac). Its own record lists a doubt.", "r²SCAN+rVV10": 2.52, "HSE06-D3(BJ)": 2.27, "rev-vdW-DF2": 2.01, "ωB97M-V": 2.53}, {"member": "fluorinated anatase TiO₂(101), with 10.3 F per nm²", "note": "[surface] + Sn(acac)₂ → [vacancy] + TiF₃(acac) + SnF(acac). Around the vacancy, 1 of the surface's own O has changed site. That state's energy includes this, on which the methods can differ much.", "r²SCAN+rVV10": 3.25, "HSE06-D3(BJ)": 3.3, "rev-vdW-DF2": 2.61, "ωB97M-V": 3.29}, {"member": "fluorinated bixbyite In₂O₃(111), with 3.4 F per nm²", "note": "[surface] + Sn(acac)₂ → [vacancy] + InF₂(acac) + SnF(acac).", "r²SCAN+rVV10": 5.47, "HSE06-D3(BJ)": 4.99, "rev-vdW-DF2": 4.49, "RPBE": 2.69, "ωB97M-V": 5.53}, {"member": "fluorinated bixbyite Y₂O₃(111), with 3.1 F per nm²", "note": "[surface] + Sn(acac)₂ → [vacancy] + YF₂(acac) + SnF(acac).", "r²SCAN+rVV10": 7.52, "HSE06-D3(BJ)": 7.22, "rev-vdW-DF2": 6.66, "RPBE": 4.66, "ωB97M-V": 7.81}, {"member": "fluorinated monoclinic HfO₂(-111), with 18.3 F per nm²", "note": "[surface] + Sn(acac)₂ → [vacancy] + HfF₃(acac) + SnF(acac). It starts from a rebuilt surface, 1.19 eV below the prepared one in r²SCAN+rVV10, in which the Hf atom has already come out onto the surface, 6.3 Å from its site, and has 6 F as neighbours. An O and an F have also traded sites 8 Å from that atom, which gives 0.2 eV of that gain. The whole face can rebuild to a lower form. Its own record lists a doubt.", "r²SCAN+rVV10": 2.25, "HSE06-D3(BJ)": 2.06, "rev-vdW-DF2": 1.75, "RPBE": 0.51, "ωB97M-V": 2.34}, {"member": "fluorinated monoclinic ZrO₂(-111), with 18.0 F per nm²", "note": "[surface] + Sn(acac)₂ → [vacancy] + ZrF₃(acac) + SnF(acac). It starts from a rebuilt surface, 0.85 eV below the prepared one in r²SCAN+rVV10, in which the Zr atom has already come out onto the surface, 6.4 Å from its site, and has 6 F as neighbours. An O and an F have also traded sites 8 Å from that atom, which gives 0.2 eV of that gain. The whole face can rebuild to a lower form. Its own record lists a doubt.", "r²SCAN+rVV10": 2.2, "HSE06-D3(BJ)": 2.0, "rev-vdW-DF2": 1.71, "RPBE": 0.43, "ωB97M-V": 2.26}, {"member": "fluorinated rutile SnO₂(110), with 9.3 F per nm²", "note": "[surface] + Sn(acac)₂ → [vacancy] + SnF₃(acac) + SnF(acac). Its own record lists a doubt.", "r²SCAN+rVV10": 5.21, "HSE06-D3(BJ)": 5.04, "rev-vdW-DF2": 4.06, "RPBE": 1.96, "ωB97M-V": 5.32}, {"member": "fluorinated wurtzite ZnO(10-10), with 11.9 F per nm²", "note": "[surface] + Sn(acac)₂ → [vacancy] + ZnF(acac) + SnF(acac). Around the vacancy, 1 of the surface's own O has changed site. That state's energy includes this, on which the methods can differ much. The whole face can rebuild to a lower form.", "r²SCAN+rVV10": 1.99, "HSE06-D3(BJ)": 1.81, "rev-vdW-DF2": 1.57, "RPBE": 0.57, "ωB97M-V": 1.94}, {"member": "fluorinated α-Al₂O₃(0001), with 10.2 F per nm²", "note": "[surface] + Sn(acac)₂ → [vacancy] + AlF₂(acac) + SnF(acac). It starts from a rebuilt surface, 0.97 eV below the prepared one in r²SCAN+rVV10, in which the Al atom has moved 5.5 Å and has 3 F and 3 O as neighbours. Its own record lists a doubt.", "r²SCAN+rVV10": 3.03, "HSE06-D3(BJ)": 2.87, "rev-vdW-DF2": 2.59, "RPBE": 1.41, "ωB97M-V": 2.94}, {"member": "fluorinated α-Al₂O₃(0001), with 15.3 F per nm²", "note": "[surface] + Sn(acac)₂ → [vacancy] + AlF₂(acac) + SnF(acac). Its own record lists a doubt.", "r²SCAN+rVV10": 3.43, "HSE06-D3(BJ)": 3.18, "rev-vdW-DF2": 2.71, "RPBE": 0.99, "ωB97M-V": 3.31}, {"member": "fluorinated β-Ga₂O₃(010), with 11.6 F per nm²", "note": "[surface] + Sn(acac)₂ → [vacancy] + GaF₂(acac) + SnF(acac). In r²SCAN+rVV10 the vacancy can heal by 1.2 eV. The whole face can rebuild to a lower form.", "r²SCAN+rVV10": 3.65, "HSE06-D3(BJ)": 3.05, "rev-vdW-DF2": 2.81, "RPBE": 0.91, "ωB97M-V": 3.65}, {"member": "α-AlF₃(01-12) at its fivefold site", "note": "[surface] + Sn(acac)₂ → [vacancy] + AlF₂(acac) + SnF(acac). In r²SCAN+rVV10 the vacancy can heal by 0.7 eV.", "r²SCAN+rVV10": 4.27, "HSE06-D3(BJ)": 3.81, "rev-vdW-DF2": 3.46, "RPBE": 1.78, "ωB97M-V": 4.1}, {"member": "α-AlF₃(01-12) at its sixfold site", "note": "[surface] + Sn(acac)₂ → [vacancy] + AlF₂(acac) + SnF(acac). In r²SCAN+rVV10 the vacancy can heal by 0.8 eV.", "r²SCAN+rVV10": 4.34, "HSE06-D3(BJ)": 3.88, "rev-vdW-DF2": 3.51, "RPBE": 1.87, "ωB97M-V": 4.16}, {"member": "α-AlF₃(01-12) with one added AlF₃ unit", "note": "[surface] + Sn(acac)₂ → [vacancy] + AlF₂(acac) + SnF(acac).", "r²SCAN+rVV10": 2.09, "HSE06-D3(BJ)": 1.77, "rev-vdW-DF2": 1.55, "RPBE": 0.36, "ωB97M-V": 1.96}, {"member": "α-AlF₃(11-20)", "note": "[surface] + Sn(acac)₂ → [vacancy] + AlF₂(acac) + SnF(acac). In r²SCAN+rVV10 the vacancy can heal by 0.9 eV.", "r²SCAN+rVV10": 2.86, "HSE06-D3(BJ)": 2.49, "rev-vdW-DF2": 2.22, "RPBE": 0.78, "ωB97M-V": 2.7}, {"member": "β-PbF₂(111)", "note": "[surface] + Sn(acac)₂ → [vacancy] + PbF(acac) + SnF(acac). With a first anionic ligand this site rebuilds locally, which in three cases gained only 0.1 to 0.2 eV in r²SCAN+rVV10. The other methods probably differ mostly over that, and not over the exchange. The vacancy rebuilds likewise. The whole face can rebuild to a lower form. Its own record lists a doubt.", "r²SCAN+rVV10": 2.22, "HSE06-D3(BJ)": 2.59, "rev-vdW-DF2": 2.77, "RPBE": 2.25, "ωB97M-V": 2.33}, {"member": "β-ZrF₄(-111)", "note": "[surface] + Sn(acac)₂ → [vacancy] + ZrF₃(acac) + SnF(acac).", "r²SCAN+rVV10": 2.29, "HSE06-D3(BJ)": 1.96, "rev-vdW-DF2": 1.64, "RPBE": 0.06, "ωB97M-V": 2.29}, {"member": "β-ZrF₄(100)", "note": "[surface] + Sn(acac)₂ → [vacancy] + ZrF₃(acac) + SnF(acac).", "r²SCAN+rVV10": 2.99, "HSE06-D3(BJ)": 2.64, "rev-vdW-DF2": 2.18, "ωB97M-V": 3.04}, {"member": "β-ZrF₄(100) with one added ZrF₄ unit", "note": "[surface] + Sn(acac)₂ → [vacancy] + ZrF₃(acac) + SnF(acac). It starts from a rebuilt surface, 0.06 eV below the prepared one in r²SCAN+rVV10, in which the Zr atom has 6 F as neighbours. HSE06-D3(BJ), rev-vdW-DF2 and above all RPBE put the prepared surface below the rebuilt one, which shifts their values wherever only one side is rebuilt.", "r²SCAN+rVV10": 1.64, "HSE06-D3(BJ)": 1.08, "ωB97M-V": 1.67}]}]}